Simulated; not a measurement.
{"material": "Pt in Ti at 750 K", "family": "solutes at the grain boundaries of liners, plugs and other chip metals", "design": {"metal": "Ti", "solute": "Pt", "kelvin": 750}, "subject": "A solute's segregation to high-angle grain boundaries of a metal", "method": "The DFT code: r²SCAN with PAW at 420 eV and Gaussian smearing of 0.2 eV, extrapolated to none, with spin where the host is Co, and a starting spin on solutes that may keep one. One solute lies in a crystal of 96 to 128 atoms, or at one of three high-angle boundaries in a periodic bicrystal of 80 to 112. The learned potential PET-OMat (or PET-MAD, for Ti, and for O and F in Co, Mo and W) picks up to four sites at each, and DFT relaxes them. The boundaries' widths, the harmonic vibrations and the thermal expansion come from such a potential. White and Coghlan's isotherm combines the sites. Each energy is corrected, from DFT's stress, for the strain that the cell would release if the grain could swell or the boundary widen. The boundary's stiffness is the potential's.", "check_against_measurements": {"summary": "No usable free energy of one solute was found measured in any of these metals, so the checks are on others. On fourteen pairs in Cu, Ni, Al, Pt and Nb, the change between two solutes was 0.28 eV off, against 0.46 for predicting no change, and on ten in Fe it was 0.55 against 0.35, mostly since P and S were 1.1 and 0.7 eV too strong, with nearly every large change in the right direction. The measured values were about 0.6 of ours, so the error grows with the strength. Four pairs in hcp metals were checked, which is too few for a verdict. Ca and Y in Mg (−0.37 and −0.25 eV) were near the −0.32 and −0.27 that we derived from single boundaries' profiles (Mouhib 2024, whose own value from the peak is about −0.16, and Robson 2016). Co and Cr in Zr were too strong by 1.2 and 0.5 eV, against tracer diffusion's −0.07 and 0 (Corvalán Moya 2007), and the cause is unchecked. In an as-grown Ru film, which needn't be at equilibrium, one impurity that segregates in our calculation wasn't enriched at the boundaries (Wang and co-workers). Nothing checks the deepest site or the added volume, and the clean boundaries' energies, which the reports print, failed a check against hot metals, by threefold in W and Mo.", "properties": {"free energy of segregation to the boundaries": {"bar": "unchecked", "least_change_taken_as_resolved": "0.7 eV"}}, "failed": {"a clean boundary's energy": "an error in a change of 0.60 in the logarithm, against a bar of 0.30 and 0.50 for predicting no change"}}, "limits": "Three ordered boundaries stand for a polycrystal's. The sites fill independently, so solutes neither attract nor repel one another, beyond their own images 5 to 10 Å away. Whether the solute would dissolve or precipitate isn't tested. A site is set aside if the boundary rebuilds around it and stays so without the solute. In the small cell one grain can slide about 1 Å towards a solute. Such sites are kept, and their number is rough. A solute with no preference comes out near −0.05 eV, since the sites that are counted can make several monolayers. The boundaries in Ti, hcp Co and Au include twins or other boundaries of low energy, since some that are more general rebuild in the potential. r²SCAN in the DFT code gives hcp Co a fault of −75 mJ/m², against a measured 27 (Korner 1983), and magnetises Pd, which is held nonmagnetic here. The causes are unchecked. A solute with spin starts from one state in each cell, and no lower one is sought. In test cells of non-magnetic metals, of which only Cu's had a grain boundary, other starts lowered none by more than 0.13 eV, except Co in Au (0.7 eV). At the twist boundaries of Ti and hcp Co, the k-mesh lacks some of the cell's symmetry along its long axis, which the DFT code may warn of. The effect wasn't measured.", "values": [{"property": "volume that one dissolved atom adds", "value": -4.89, "unit": "Å³"}, {"property": "free energy of segregation to the boundaries", "value": -0.352, "unit": "eV"}, {"property": "segregation energy at the deepest site that was calculated", "value": -0.538, "unit": "eV"}], "free_energy_of_segregation_eV_by_kelvin": {"400": -0.355, "500": -0.35, "600": -0.349, "700": -0.35, "800": -0.354, "900": -0.359}, "report": "Ti is hcp here, with a = 2.935 Å, c = 4.637 Å and a bulk modulus of 118 GPa.\nIn the grain, Pt (in place of one Ti, 12 neighbours at 2.83–2.92 Å and the next at 4.16) changes the volume by -4.89 Å³, or -28% of one Ti atom's. The learned potential PET-MAD relaxed that cell, and r²SCAN relaxed it further.\nThe energy to move one Pt from the grain to each site, without vibrations, so that a negative one attracts it. The learned potential PET-MAD picked and first relaxed these sites, and r²SCAN in the DFT code relaxed them further wherever its forces asked for that. A site's number names a place in that clean boundary, and is the same for every solute in this metal. Its count can take in other sites that are nearly alike.\n  Σ13(31-40) tilt, clean 0.84 J/m² at 0 K:\n    -0.54 eV, counted as 2.0 sites/nm² (in place of one Ti, 0.7 Å from site 7, 9 neighbours at 2.50–2.99 Å and the next at 3.24)\n    -0.41 eV, counted as 2.0 sites/nm² (in place of one Ti, 0.0 Å from site 10, 12 neighbours at 2.60–3.24 Å and the next at 4.00)\n    -0.33 eV, counted as 2.0 sites/nm² (in place of one Ti, 0.3 Å from site 3, 10 neighbours at 2.44–3.12 Å and the next at 3.37)\n    -0.15 eV, counted as 2.0 sites/nm² (interstitial, 12 neighbours at 2.56–3.33 Å and the next at 3.75)\n  (10-11) twin, clean 0.12 J/m² at 0 K:\n    -0.32 eV, counted as 6.4 sites/nm² (in place of one Ti, 0.3 Å from site 2, with like sites only 2.94 Å apart, 11 neighbours at 2.62–3.09 Å and the next at 3.87)\n    -0.07 eV, counted as 25.8 sites/nm² (in place of one Ti, 0.0 Å from site 8, with like sites only 2.87 Å apart, 12 neighbours at 2.75–2.99 Å and the next at 4.15)\n    -0.05 eV, counted as 12.9 sites/nm² (in place of one Ti, 0.0 Å from site 8, with like sites only 2.88 Å apart, 12 neighbours at 2.71–3.02 Å and the next at 4.14)\n  Σ7(0001) twist, clean 0.39 J/m² at 0 K:\n    -0.44 eV, counted as 11.5 sites/nm² (in place of one Ti, 0.2 Å from site 3, with like sites only 2.95 Å apart, 12 neighbours at 2.61–3.09 Å and the next at 3.98)\n    -0.36 eV, counted as 11.5 sites/nm² (in place of one Ti, 0.2 Å from site 2, with like sites only 2.93 Å apart, 12 neighbours at 2.58–3.08 Å and the next at 3.87)\n    -0.20 eV, counted as 3.8 sites/nm² (in place of one Ti, 0.8 Å from site 1, with like sites only 2.60 Å apart, 12 neighbours at 2.54–3.33 Å and the next at 3.68)\nTo the three boundaries together, at 750 K and a quarter of a monolayer, the free energy of segregation is -0.35 eV. It would be -0.39 without the vibrations and thermal expansion, which are the learned potential's, on the structures that it relaxed.", "cells": [{"cell": "clean grain", "k_mesh": [5, 5, 4], "energy_eV": -240419.26746947475, "stress_GPa": [[-0.0823, -0.0, 0.0], [-0.0, -0.0823, 0.0], [0.0, 0.0, -0.0944]], "total_site_moment_bohr_magnetons": 0.0, "start_made_by": "the ideal lattice", "start_angstrom": {"symbols": ["Ti", "Ti", "Ti", "Ti", "Ti", "Ti", "Ti", "Ti", "Ti", "Ti", "Ti", "Ti", "Ti", "Ti", "Ti", "Ti", "Ti", "Ti", "Ti", "Ti", "Ti", "Ti", "Ti", "Ti", "Ti", "Ti", "Ti", "Ti", "Ti", "Ti", "Ti", "Ti", "Ti", "Ti", "Ti", "Ti", "Ti", "Ti", "Ti", "Ti", "Ti", "Ti", "Ti", "Ti", "Ti", "Ti", "Ti", "Ti", "Ti", "Ti", "Ti", "Ti", "Ti", "Ti", "Ti", "Ti", "Ti", "Ti", "Ti", "Ti", "Ti", "Ti", "Ti", "Ti", "Ti", "Ti", "Ti", "Ti", "Ti", "Ti", "Ti", "Ti", "Ti", "Ti", "Ti", "Ti", "Ti", "Ti", "Ti", "Ti", "Ti", "Ti", "Ti", "Ti", "Ti", "Ti", "Ti", "Ti", "Ti", "Ti", "Ti", "Ti", "Ti", "Ti", "Ti", "Ti"], "cell": [[11.7404, 0.0, 0.0], [-5.8702, 10.167485, 0.0], [0.0, 0.0, 13.9107]], "positions": [[0.0, 0.0, 0.0], [0.0, 1.694581, 2.31845], [0.0, 0.0, 4.6369], [0.0, 1.694581, 6.95535], [0.0, 0.0, 9.2738], [0.0, 1.694581, 11.59225], [-1.46755, 2.541871, 0.0], [-1.46755, 4.236452, 2.31845], [-1.46755, 2.541871, 4.6369], [-1.46755, 4.236452, 6.95535], [-1.46755, 2.541871, 9.2738], [-1.46755, 4.236452, 11.59225], [-2.9351, 5.083742, 0.0], [-2.9351, 6.778323, 2.31845], [-2.9351, 5.083742, 4.6369], [-2.9351, 6.778323, 6.95535], [-2.9351, 5.083742, 9.2738], [-2.9351, 6.778323, 11.59225], [-4.40265, 7.625613, 0.0], [-4.40265, 9.320194, 2.31845], [-4.40265, 7.625613, 4.6369], [-4.40265, 9.320194, 6.95535], [-4.40265, 7.625613, 9.2738], [-4.40265, 9.320194, 11.59225], [2.9351, 0.0, 0.0], [2.9351, 1.694581, 2.31845], [2.9351, 0.0, 4.6369], [2.9351, 1.694581, 6.95535], [2.9351, 0.0, 9.2738], [2.9351, 1.694581, 11.59225], [1.46755, 2.541871, 0.0], [1.46755, 4.236452, 2.31845], [1.46755, 2.541871, 4.6369], [1.46755, 4.236452, 6.95535], [1.46755, 2.541871, 9.2738], [1.46755, 4.236452, 11.59225], [0.0, 5.083742, 0.0], [0.0, 6.778323, 2.31845], [0.0, 5.083742, 4.6369], [0.0, 6.778323, 6.95535], [0.0, 5.083742, 9.2738], [0.0, 6.778323, 11.59225], [-1.46755, 7.625613, 0.0], [-1.46755, 9.320194, 2.31845], [-1.46755, 7.625613, 4.6369], [-1.46755, 9.320194, 6.95535], [-1.46755, 7.625613, 9.2738], [-1.46755, 9.320194, 11.59225], [5.8702, 0.0, 0.0], [5.8702, 1.694581, 2.31845], [5.8702, 0.0, 4.6369], [5.8702, 1.694581, 6.95535], [5.8702, 0.0, 9.2738], [5.8702, 1.694581, 11.59225], [4.40265, 2.541871, 0.0], [4.40265, 4.236452, 2.31845], [4.40265, 2.541871, 4.6369], [4.40265, 4.236452, 6.95535], [4.40265, 2.541871, 9.2738], [4.40265, 4.236452, 11.59225], [2.9351, 5.083742, 0.0], [2.9351, 6.778323, 2.31845], [2.9351, 5.083742, 4.6369], [2.9351, 6.778323, 6.95535], [2.9351, 5.083742, 9.2738], [2.9351, 6.778323, 11.59225], [1.46755, 7.625613, 0.0], [1.46755, 9.320194, 2.31845], [1.46755, 7.625613, 4.6369], [1.46755, 9.320194, 6.95535], [1.46755, 7.625613, 9.2738], [1.46755, 9.320194, 11.59225], [8.8053, 0.0, 0.0], [8.8053, 1.694581, 2.31845], [8.8053, 0.0, 4.6369], [8.8053, 1.694581, 6.95535], [8.8053, 0.0, 9.2738], [8.8053, 1.694581, 11.59225], [7.33775, 2.541871, 0.0], [7.33775, 4.236452, 2.31845], [7.33775, 2.541871, 4.6369], [7.33775, 4.236452, 6.95535], [7.33775, 2.541871, 9.2738], [7.33775, 4.236452, 11.59225], [5.8702, 5.083742, 0.0], [5.8702, 6.778323, 2.31845], [5.8702, 5.083742, 4.6369], [5.8702, 6.778323, 6.95535], [5.8702, 5.083742, 9.2738], [5.8702, 6.778323, 11.59225], [4.40265, 7.625613, 0.0], [4.40265, 9.320194, 2.31845], [4.40265, 7.625613, 4.6369], [4.40265, 9.320194, 6.95535], [4.40265, 7.625613, 9.2738], [4.40265, 9.320194, 11.59225]]}, "relaxed_by_dft_angstrom": {"symbols": ["Ti", "Ti", "Ti", "Ti", "Ti", "Ti", "Ti", "Ti", "Ti", "Ti", "Ti", "Ti", "Ti", "Ti", "Ti", "Ti", "Ti", "Ti", "Ti", "Ti", "Ti", "Ti", "Ti", "Ti", "Ti", "Ti", "Ti", "Ti", "Ti", "Ti", "Ti", "Ti", "Ti", "Ti", "Ti", "Ti", "Ti", "Ti", "Ti", "Ti", "Ti", "Ti", "Ti", "Ti", "Ti", "Ti", "Ti", "Ti", "Ti", "Ti", "Ti", "Ti", "Ti", "Ti", "Ti", "Ti", "Ti", "Ti", "Ti", "Ti", "Ti", "Ti", "Ti", "Ti", "Ti", "Ti", "Ti", "Ti", "Ti", "Ti", "Ti", "Ti", "Ti", "Ti", "Ti", "Ti", "Ti", "Ti", "Ti", "Ti", "Ti", "Ti", "Ti", "Ti", "Ti", "Ti", "Ti", "Ti", "Ti", "Ti", "Ti", "Ti", "Ti", "Ti", "Ti", "Ti"], "cell": [[11.7404, 0.0, 0.0], [-5.8702, 10.167485, 0.0], [0.0, 0.0, 13.9107]], "positions": [[-0.0, -0.0, -0.0], [0.0, 1.694581, 2.31845], [-0.0, -0.0, 4.6369], [0.0, 1.694581, 6.95535], [-0.0, -0.0, 9.2738], [0.0, 1.694581, 11.59225], [-1.46755, 2.541871, -0.0], [-1.46755, 4.236452, 2.31845], [-1.46755, 2.541871, 4.6369], [-1.46755, 4.236452, 6.95535], [-1.46755, 2.541871, 9.2738], [-1.46755, 4.236452, 11.59225], [-2.9351, 5.083742, -0.0], [-2.9351, 6.778323, 2.31845], [-2.9351, 5.083742, 4.6369], [-2.9351, 6.778323, 6.95535], [-2.9351, 5.083742, 9.2738], [-2.9351, 6.778323, 11.59225], [-4.40265, 7.625613, -0.0], [-4.40265, 9.320194, 2.31845], [-4.40265, 7.625613, 4.6369], [-4.40265, 9.320194, 6.95535], [-4.40265, 7.625613, 9.2738], [-4.40265, 9.320194, 11.59225], [2.9351, -0.0, -0.0], [2.9351, 1.694581, 2.31845], [2.9351, -0.0, 4.6369], [2.9351, 1.694581, 6.95535], [2.9351, -0.0, 9.2738], [2.9351, 1.694581, 11.59225], [1.46755, 2.541871, -0.0], [1.46755, 4.236452, 2.31845], [1.46755, 2.541871, 4.6369], [1.46755, 4.236452, 6.95535], [1.46755, 2.541871, 9.2738], [1.46755, 4.236452, 11.59225], [-0.0, 5.083742, -0.0], [-0.0, 6.778323, 2.31845], [-0.0, 5.083742, 4.6369], [-0.0, 6.778323, 6.95535], [-0.0, 5.083742, 9.2738], [-0.0, 6.778323, 11.59225], [-1.46755, 7.625613, -0.0], [-1.46755, 9.320194, 2.31845], [-1.46755, 7.625613, 4.6369], [-1.46755, 9.320194, 6.95535], [-1.46755, 7.625613, 9.2738], [-1.46755, 9.320194, 11.59225], [5.8702, -0.0, -0.0], [5.8702, 1.694581, 2.31845], [5.8702, -0.0, 4.6369], [5.8702, 1.694581, 6.95535], [5.8702, -0.0, 9.2738], [5.8702, 1.694581, 11.59225], [4.40265, 2.541871, -0.0], [4.40265, 4.236452, 2.31845], [4.40265, 2.541871, 4.6369], [4.40265, 4.236452, 6.95535], [4.40265, 2.541871, 9.2738], [4.40265, 4.236452, 11.59225], [2.9351, 5.083742, -0.0], [2.9351, 6.778323, 2.31845], [2.9351, 5.083742, 4.6369], [2.9351, 6.778323, 6.95535], [2.9351, 5.083742, 9.2738], [2.9351, 6.778323, 11.59225], [1.46755, 7.625613, -0.0], [1.46755, 9.320194, 2.31845], [1.46755, 7.625613, 4.6369], [1.46755, 9.320194, 6.95535], [1.46755, 7.625613, 9.2738], [1.46755, 9.320194, 11.59225], [8.8053, -0.0, -0.0], [8.8053, 1.694581, 2.31845], [8.8053, -0.0, 4.6369], [8.8053, 1.694581, 6.95535], [8.8053, -0.0, 9.2738], [8.8053, 1.694581, 11.59225], [7.33775, 2.541871, -0.0], [7.33775, 4.236452, 2.31845], [7.33775, 2.541871, 4.6369], [7.33775, 4.236452, 6.95535], [7.33775, 2.541871, 9.2738], [7.33775, 4.236452, 11.59225], [5.8702, 5.083742, -0.0], [5.8702, 6.778323, 2.31845], [5.8702, 5.083742, 4.6369], [5.8702, 6.778323, 6.95535], [5.8702, 5.083742, 9.2738], [5.8702, 6.778323, 11.59225], [4.40265, 7.625613, -0.0], [4.40265, 9.320194, 2.31845], [4.40265, 7.625613, 4.6369], [4.40265, 9.320194, 6.95535], [4.40265, 7.625613, 9.2738], [4.40265, 9.320194, 11.59225]]}}, {"cell": "grain with one Pt", "site": "in place of one Ti, 12 neighbours at 2.83–2.92 Å and the next at 4.16", "energy_from_the_grain_eV": 0.0, "k_mesh": [5, 5, 4], "energy_eV": -250453.47095057226, "stress_GPa": [[0.2751, -0.0, -0.0], [-0.0, 0.2751, -0.0], [-0.0, -0.0, 0.2288]], "total_site_moment_bohr_magnetons": 0.0, "start_made_by": "relaxation in the learned potential PET-MAD", "start_angstrom": {"symbols": ["Pt", "Ti", "Ti", "Ti", "Ti", "Ti", "Ti", "Ti", "Ti", "Ti", "Ti", "Ti", "Ti", "Ti", "Ti", "Ti", "Ti", "Ti", "Ti", "Ti", "Ti", "Ti", "Ti", "Ti", "Ti", "Ti", "Ti", "Ti", "Ti", "Ti", "Ti", "Ti", "Ti", "Ti", "Ti", "Ti", "Ti", "Ti", "Ti", "Ti", "Ti", "Ti", "Ti", "Ti", "Ti", "Ti", "Ti", "Ti", "Ti", "Ti", "Ti", "Ti", "Ti", "Ti", "Ti", "Ti", "Ti", "Ti", "Ti", "Ti", "Ti", "Ti", "Ti", "Ti", "Ti", "Ti", "Ti", "Ti", "Ti", "Ti", "Ti", "Ti", "Ti", "Ti", "Ti", "Ti", "Ti", "Ti", "Ti", "Ti", "Ti", "Ti", "Ti", "Ti", "Ti", "Ti", "Ti", "Ti", "Ti", "Ti", "Ti", "Ti", "Ti", "Ti", "Ti", "Ti"], "cell": [[11.7404, 0.0, 0.0], [-5.8702, 10.167485, 0.0], [0.0, 0.0, 13.9107]], "positions": [[0.000944, 0.003896, 0.004883], [0.000944, 1.6539, 2.288604], [0.000944, 0.003896, 4.589283], [0.000944, 1.694641, 6.960233], [0.000944, 0.003896, 9.331183], [0.000944, 1.6539, 11.631862], [-1.508805, 2.500034, 0.004883], [-1.457691, 4.223881, 2.317508], [-1.45289, 2.545524, 4.635608], [-1.466017, 4.239627, 6.960233], [-1.45289, 2.545524, 9.284858], [-1.457691, 4.223881, 11.602959], [-2.924325, 5.093314, 0.004883], [-2.943959, 6.798174, 2.317508], [-2.936297, 5.086403, 4.633867], [-2.934486, 6.78309, 6.960233], [-2.936297, 5.086403, 9.286599], [-2.943959, 6.798174, 11.602959], [-4.462412, 7.615831, 0.004883], [-4.440311, 9.346379, 2.288604], [-4.395058, 7.64151, 4.635608], [-4.405028, 9.326009, 6.960233], [-4.395058, 7.64151, 9.284858], [-4.440311, 9.346379, 11.631862], [2.917537, 0.063309, 0.004883], [2.964096, 1.714673, 2.348379], [2.928976, -0.007861, 4.635608], [2.931838, 1.696048, 6.960233], [2.928976, -0.007861, 9.284858], [2.964096, 1.714673, 11.572087], [1.510693, 2.500034, 0.004883], [1.459579, 4.223881, 2.317508], [1.454778, 2.545524, 4.635608], [1.467905, 4.239627, 6.960233], [1.454778, 2.545524, 9.284858], [1.459579, 4.223881, 11.602959], [0.000944, 5.049415, 0.004883], [0.000944, 6.782219, 2.298167], [0.000944, 5.095918, 4.636877], [0.000944, 6.782219, 6.960233], [0.000944, 5.095918, 9.28359], [0.000944, 6.782219, 11.622299], [-1.499709, 7.648622, 0.004883], [-1.485324, 9.324604, 2.317508], [-1.459436, 7.62537, 4.636877], [-1.467525, 9.323941, 6.960233], [-1.459436, 7.62537, 9.28359], [-1.485324, 9.324604, 11.602959], [5.871144, -0.007456, 0.004883], [5.871144, 1.699278, 2.317988], [5.871144, 0.006368, 4.633867], [5.871144, 1.695047, 6.960233], [5.871144, 0.006368, 9.286599], [5.871144, 1.699278, 11.602478], [4.391041, 2.53852, 0.004883], [4.404288, 4.239948, 2.317988], [4.406929, 2.547693, 4.649927], [4.400624, 4.242063, 6.960233], [4.406929, 2.547693, 9.270539], [4.404288, 4.239948, 11.602478], [2.926213, 5.093314, 0.004883], [2.945847, 6.798174, 2.317508], [2.938185, 5.086403, 4.633867], [2.936374, 6.78309, 6.960233], [2.938185, 5.086403, 9.286599], [2.945847, 6.798174, 11.602959], [1.501597, 7.648622, 0.004883], [1.487213, 9.324604, 2.317508], [1.461324, 7.62537, 4.636877], [1.469413, 9.323941, 6.960233], [1.461324, 7.62537, 9.28359], [1.487213, 9.324604, 11.602959], [8.824751, 0.063309, 0.004883], [8.778192, 1.714673, 2.348379], [8.813313, -0.007861, 4.635608], [8.810451, 1.696048, 6.960233], [8.813313, -0.007861, 9.284858], [8.778192, 1.714673, 11.572087], [7.351248, 2.53852, 0.004883], [7.338, 4.239948, 2.317988], [7.335359, 2.547693, 4.649927], [7.341664, 4.242063, 6.960233], [7.335359, 2.547693, 9.270539], [7.338, 4.239948, 11.602478], [5.871144, 5.102134, 0.004883], [5.871144, 6.749827, 2.348379], [5.871144, 5.083787, 4.649927], [5.871144, 6.787077, 6.960233], [5.871144, 5.083787, 9.270539], [5.871144, 6.749827, 11.572087], [4.4643, 7.615831, 0.004883], [4.442199, 9.346379, 2.288604], [4.396947, 7.64151, 4.635608], [4.406916, 9.326009, 6.960233], [4.396947, 7.64151, 9.284858], [4.442199, 9.346379, 11.631862]]}, "relaxed_by_dft_angstrom": {"symbols": ["Pt", "Ti", "Ti", "Ti", "Ti", "Ti", "Ti", "Ti", "Ti", "Ti", "Ti", "Ti", "Ti", "Ti", "Ti", "Ti", "Ti", "Ti", "Ti", "Ti", "Ti", "Ti", "Ti", "Ti", "Ti", "Ti", "Ti", "Ti", "Ti", "Ti", "Ti", "Ti", "Ti", "Ti", "Ti", "Ti", "Ti", "Ti", "Ti", "Ti", "Ti", "Ti", "Ti", "Ti", "Ti", "Ti", "Ti", "Ti", "Ti", "Ti", "Ti", "Ti", "Ti", "Ti", "Ti", "Ti", "Ti", "Ti", "Ti", "Ti", "Ti", "Ti", "Ti", "Ti", "Ti", "Ti", "Ti", "Ti", "Ti", "Ti", "Ti", "Ti", "Ti", "Ti", "Ti", "Ti", "Ti", "Ti", "Ti", "Ti", "Ti", "Ti", "Ti", "Ti", "Ti", "Ti", "Ti", "Ti", "Ti", "Ti", "Ti", "Ti", "Ti", "Ti", "Ti", "Ti"], "cell": [[11.7404, 0.0, 0.0], [-5.8702, 10.167485, 0.0], [0.0, 0.0, 13.9107]], "positions": [[0.000944, 0.003896, 0.004883], [0.000944, 1.665639, 2.298756], [0.000944, 0.003896, 4.580273], [0.000944, 1.691768, 6.960233], [0.000944, 0.003896, 9.340193], [0.000944, 1.665639, 11.62171], [-1.515966, 2.503956, 0.004883], [-1.464832, 4.237552, 2.316338], [-1.451314, 2.543106, 4.638296], [-1.465799, 4.241502, 6.960233], [-1.451314, 2.543106, 9.282171], [-1.464832, 4.237552, 11.604128], [-2.933577, 5.087973, 0.004883], [-2.935691, 6.785154, 2.316338], [-2.940235, 5.084129, 4.631899], [-2.932753, 6.782342, 6.960233], [-2.940235, 5.084129, 9.288567], [-2.935691, 6.785154, 11.604128], [-4.462596, 7.607669, 0.004883], [-4.430144, 9.34051, 2.298756], [-4.396364, 7.644084, 4.638296], [-4.407516, 9.327445, 6.960233], [-4.396364, 7.644084, 9.282171], [-4.430144, 9.34051, 11.62171], [2.924514, 0.067549, 0.004883], [2.970106, 1.718143, 2.360785], [2.926093, -0.008017, 4.638296], [2.931026, 1.69558, 6.960233], [2.926093, -0.008017, 9.282171], [2.970106, 1.718143, 11.559681], [1.517854, 2.503956, 0.004883], [1.46672, 4.237552, 2.316338], [1.453202, 2.543106, 4.638296], [1.467687, 4.241502, 6.960233], [1.453202, 2.543106, 9.282171], [1.46672, 4.237552, 11.604128], [0.000944, 5.043118, 0.004883], [0.000944, 6.782219, 2.288136], [0.000944, 5.100867, 4.634144], [0.000944, 6.782219, 6.960233], [0.000944, 5.100867, 9.286322], [0.000944, 6.782219, 11.632331], [-1.505162, 7.65177, 0.004883], [-1.469915, 9.323953, 2.316338], [-1.45515, 7.622896, 4.634144], [-1.46601, 9.322815, 6.960233], [-1.45515, 7.622896, 9.286322], [-1.469915, 9.323953, 11.604128], [5.871144, 0.003228, 0.004883], [5.871144, 1.705506, 2.320289], [5.871144, 0.010916, 4.631899], [5.871144, 1.692643, 6.960233], [5.871144, 0.010916, 9.288567], [5.871144, 1.705506, 11.600177], [4.407319, 2.547918, 0.004883], [4.409681, 4.236834, 2.320289], [4.408666, 2.548695, 4.652553], [4.398542, 4.243265, 6.960233], [4.408666, 2.548695, 9.267913], [4.409681, 4.236834, 11.600177], [2.935465, 5.087973, 0.004883], [2.937579, 6.785154, 2.316338], [2.942123, 5.084129, 4.631899], [2.934641, 6.782342, 6.960233], [2.942123, 5.084129, 9.288567], [2.937579, 6.785154, 11.604128], [1.50705, 7.65177, 0.004883], [1.471803, 9.323953, 2.316338], [1.457038, 7.622896, 4.634144], [1.467899, 9.322815, 6.960233], [1.457038, 7.622896, 9.286322], [1.471803, 9.323953, 11.604128], [8.817774, 0.067549, 0.004883], [8.772182, 1.718143, 2.360785], [8.816195, -0.008017, 4.638296], [8.811262, 1.69558, 6.960233], [8.816195, -0.008017, 9.282171], [8.772182, 1.718143, 11.559681], [7.334969, 2.547918, 0.004883], [7.332607, 4.236834, 2.320289], [7.333623, 2.548695, 4.652553], [7.343746, 4.243265, 6.960233], [7.333623, 2.548695, 9.267913], [7.332607, 4.236834, 11.600177], [5.871144, 5.083337, 0.004883], [5.871144, 6.742888, 2.360785], [5.871144, 5.081783, 4.652553], [5.871144, 6.788014, 6.960233], [5.871144, 5.081783, 9.267913], [5.871144, 6.742888, 11.559681], [4.464484, 7.607669, 0.004883], [4.432032, 9.34051, 2.298756], [4.398253, 7.644084, 4.638296], [4.409404, 9.327445, 6.960233], [4.398253, 7.644084, 9.282171], [4.432032, 9.34051, 11.62171]]}}, {"cell": "clean Σ13(31-40) tilt boundary", "k_mesh": [4, 3, 2], "energy_eV": -280478.9120762817, "stress_GPa": [[-3.136, -0.0759, -0.1435], [-0.0759, -0.3206, -0.0244], [-0.1435, -0.0244, -0.8672]], "total_site_moment_bohr_magnetons": 0.0, "start_made_by": "relaxation in the learned potential PET-MAD", "start_angstrom": {"symbols": ["Ti", "Ti", "Ti", "Ti", "Ti", "Ti", "Ti", "Ti", "Ti", "Ti", "Ti", "Ti", "Ti", "Ti", "Ti", "Ti", "Ti", "Ti", "Ti", "Ti", "Ti", "Ti", "Ti", "Ti", "Ti", "Ti", "Ti", "Ti", "Ti", "Ti", "Ti", "Ti", "Ti", "Ti", "Ti", "Ti", "Ti", "Ti", "Ti", "Ti", "Ti", "Ti", "Ti", "Ti", "Ti", "Ti", "Ti", "Ti", "Ti", "Ti", "Ti", "Ti", "Ti", "Ti", "Ti", "Ti", "Ti", "Ti", "Ti", "Ti", "Ti", "Ti", "Ti", "Ti", "Ti", "Ti", "Ti", "Ti", "Ti", "Ti", "Ti", "Ti", "Ti", "Ti", "Ti", "Ti", "Ti", "Ti", "Ti", "Ti", "Ti", "Ti", "Ti", "Ti", "Ti", "Ti", "Ti", "Ti", "Ti", "Ti", "Ti", "Ti", "Ti", "Ti", "Ti", "Ti", "Ti", "Ti", "Ti", "Ti", "Ti", "Ti", "Ti", "Ti", "Ti", "Ti", "Ti", "Ti", "Ti", "Ti", "Ti", "Ti"], "cell": [[9.2738, 0.0, 0.0], [0.0, 10.582654, 0.0], [2.086605, -4.938572, 19.524311]], "positions": [[8.28454, 0.054344, 15.128377], [10.50137, 6.194177, 14.885966], [7.538523, 2.852863, 15.818952], [10.363365, -1.494287, 15.483573], [8.005874, 5.680644, 16.382661], [10.213457, 1.228113, 16.4364], [7.984972, -2.030272, 17.153544], [10.044853, 4.093215, 16.814181], [7.900077, 0.761094, 18.014877], [10.309619, -3.689929, 17.655989], [7.80404, 3.67524, 18.53224], [10.24223, -0.876169, 18.376243], [7.956606, -4.107916, 19.294708], [10.191912, 2.090138, 19.084585], [1.199149, 3.616692, 0.462917], [3.434455, 9.814746, 0.252795], [1.148831, 6.582999, 1.17126], [3.587021, 2.03159, 1.015263], [1.081442, 9.396759, 1.891513], [3.490984, 4.945736, 1.532626], [1.346208, 1.613615, 2.733321], [3.40609, 7.737102, 2.393959], [1.177604, 4.478717, 3.111103], [3.385187, 0.026186, 3.164842], [1.027696, 7.201117, 4.06393], [3.852539, 2.853967, 3.72855], [0.889691, -0.487348, 4.661536], [3.106521, 5.652486, 4.419126], [9.22433, 2.667513, 14.161333], [3.19349, -2.632634, 14.402546], [8.777668, 5.357126, 13.477312], [1.925109, 0.89383, 13.749151], [9.54044, -2.452385, 12.815077], [2.073404, 3.833525, 13.125368], [9.078475, 0.382243, 12.218897], [2.203842, 6.518549, 12.106542], [9.113709, 3.333952, 11.418415], [2.378839, -1.214925, 11.834881], [9.151986, 6.068601, 10.530876], [2.144233, 1.670867, 11.042547], [9.231581, -1.655996, 10.125378], [2.240914, 4.457767, 10.149531], [9.150147, 1.249063, 9.397972], [2.15948, 7.362826, 9.422124], [9.246828, 4.035963, 8.504955], [2.239075, -0.361771, 9.016626], [9.012222, 6.921755, 7.712621], [2.277352, 2.372878, 8.129088], [9.187219, -0.811719, 7.44096], [2.312587, 5.324586, 7.328606], [9.317657, 1.873305, 6.422135], [1.850622, 8.159215, 6.732426], [9.465952, 4.813, 5.798351], [2.613393, 0.349703, 6.07019], [8.197571, 8.339464, 5.144956], [2.166732, 3.039317, 5.38617], [3.64764, 0.054344, 15.128377], [5.86447, 6.194177, 14.885966], [2.901623, 2.852863, 15.818952], [5.726465, -1.494287, 15.483573], [3.368974, 5.680644, 16.382661], [5.576557, 1.228113, 16.4364], [3.348072, -2.030272, 17.153544], [5.407953, 4.093215, 16.814181], [3.263177, 0.761094, 18.014877], [5.672719, -3.689929, 17.655989], [3.16714, 3.67524, 18.53224], [5.60533, -0.876169, 18.376243], [3.319706, -4.107916, 19.294708], [5.555012, 2.090138, 19.084585], [5.836049, 3.616692, 0.462917], [8.071355, 9.814746, 0.252795], [5.785731, 6.582999, 1.17126], [8.223921, 2.03159, 1.015263], [5.718342, 9.396759, 1.891513], [8.127884, 4.945736, 1.532626], [5.983108, 1.613615, 2.733321], [8.04299, 7.737102, 2.393959], [5.814504, 4.478717, 3.111103], [8.022087, 0.026186, 3.164842], [5.664596, 7.201117, 4.06393], [8.489439, 2.853967, 3.72855], [5.526591, -0.487348, 4.661536], [7.743421, 5.652486, 4.419126], [4.58743, 2.667513, 14.161333], [7.83039, -2.632634, 14.402546], [4.140768, 5.357126, 13.477312], [6.562009, 0.89383, 13.749151], [4.90354, -2.452385, 12.815077], [6.710304, 3.833525, 13.125368], [4.441575, 0.382243, 12.218897], [6.840742, 6.518549, 12.106542], [4.476809, 3.333952, 11.418415], [7.015739, -1.214925, 11.834881], [4.515086, 6.068601, 10.530876], [6.781133, 1.670867, 11.042547], [4.594681, -1.655996, 10.125378], [6.877814, 4.457767, 10.149531], [4.513247, 1.249063, 9.397972], [6.79638, 7.362826, 9.422124], [4.609928, 4.035963, 8.504955], [6.875975, -0.361771, 9.016626], [4.375322, 6.921755, 7.712621], [6.914252, 2.372878, 8.129088], [4.550319, -0.811719, 7.44096], [6.949487, 5.324586, 7.328606], [4.680757, 1.873305, 6.422135], [6.487522, 8.159215, 6.732426], [4.829052, 4.813, 5.798351], [7.250293, 0.349703, 6.07019], [3.560671, 8.339464, 5.144956], [6.803632, 3.039317, 5.38617]]}, "relaxed_by_dft_angstrom": {"symbols": ["Ti", "Ti", "Ti", "Ti", "Ti", "Ti", "Ti", "Ti", "Ti", "Ti", "Ti", "Ti", "Ti", "Ti", "Ti", "Ti", "Ti", "Ti", "Ti", "Ti", "Ti", "Ti", "Ti", "Ti", "Ti", "Ti", "Ti", "Ti", "Ti", "Ti", "Ti", "Ti", "Ti", "Ti", "Ti", "Ti", "Ti", "Ti", "Ti", "Ti", "Ti", "Ti", "Ti", "Ti", "Ti", "Ti", "Ti", "Ti", "Ti", "Ti", "Ti", "Ti", "Ti", "Ti", "Ti", "Ti", "Ti", "Ti", "Ti", "Ti", "Ti", "Ti", "Ti", "Ti", "Ti", "Ti", "Ti", "Ti", "Ti", "Ti", "Ti", "Ti", "Ti", "Ti", "Ti", "Ti", "Ti", "Ti", "Ti", "Ti", "Ti", "Ti", "Ti", "Ti", "Ti", "Ti", "Ti", "Ti", "Ti", "Ti", "Ti", "Ti", "Ti", "Ti", "Ti", "Ti", "Ti", "Ti", "Ti", "Ti", "Ti", "Ti", "Ti", "Ti", "Ti", "Ti", "Ti", "Ti", "Ti", "Ti", "Ti", "Ti"], "cell": [[9.2738, 0.0, 0.0], [0.0, 10.582654, 0.0], [2.086605, -4.938572, 19.524311]], "positions": [[8.266245, -0.003844, 15.125327], [10.488684, 6.119645, 14.911225], [7.601742, 2.863128, 15.837667], [10.343627, -1.551484, 15.533203], [7.991599, 5.681297, 16.443662], [10.244124, 1.194685, 16.413109], [7.950306, -2.040427, 17.19225], [10.093816, 4.073308, 16.882448], [7.910004, 0.767075, 17.980974], [10.285554, -3.683872, 17.661337], [7.833141, 3.657098, 18.557568], [10.222191, -0.878294, 18.394464], [7.947344, -4.088056, 19.29952], [10.214422, 2.043683, 19.083473], [1.176639, 3.663147, 0.464029], [3.443718, 9.794886, 0.247982], [1.16887, 6.585124, 1.153038], [3.55792, 2.049732, 0.989935], [1.105507, 9.390702, 1.886165], [3.481057, 4.939755, 1.566528], [1.297245, 1.633522, 2.665054], [3.440755, 7.747257, 2.355253], [1.146937, 4.512145, 3.134393], [3.399462, 0.025533, 3.103841], [1.047434, 7.258314, 4.0143], [3.789319, 2.843702, 3.709835], [0.902377, -0.412815, 4.636277], [3.124816, 5.710673, 4.422176], [9.23041, 2.62554, 14.116963], [3.206888, -2.692462, 14.452464], [8.82481, 5.311663, 13.444288], [1.936064, 0.812288, 13.72427], [9.512648, -2.419723, 12.813399], [2.11737, 3.764682, 13.100728], [9.10428, 0.410212, 12.159538], [2.169004, 6.491472, 12.125931], [9.143169, 3.333716, 11.389454], [2.366476, -1.235673, 11.780823], [9.128286, 6.096689, 10.534258], [2.159727, 1.670412, 11.020416], [9.245279, -1.649528, 10.119512], [2.241889, 4.450624, 10.15898], [9.149172, 1.256206, 9.388523], [2.145783, 7.356358, 9.427991], [9.231334, 4.036418, 8.527087], [2.262776, -0.389859, 9.013244], [9.024585, 6.942502, 7.76668], [2.247892, 2.373114, 8.158049], [9.222057, -0.784643, 7.421572], [2.286781, 5.296618, 7.387965], [9.273691, 1.942148, 6.446775], [1.878413, 8.126553, 6.734103], [9.454997, 4.894541, 5.823233], [2.566251, 0.395167, 6.103214], [8.184173, 8.399292, 5.095038], [2.160651, 3.08129, 5.43054], [3.629345, -0.003844, 15.125327], [5.851784, 6.119645, 14.911225], [2.964842, 2.863128, 15.837667], [5.706727, -1.551484, 15.533203], [3.354699, 5.681297, 16.443662], [5.607224, 1.194685, 16.413109], [3.313406, -2.040427, 17.19225], [5.456916, 4.073308, 16.882448], [3.273104, 0.767075, 17.980974], [5.648654, -3.683872, 17.661337], [3.196241, 3.657098, 18.557568], [5.585291, -0.878294, 18.394464], [3.310444, -4.088056, 19.29952], [5.577522, 2.043683, 19.083473], [5.813539, 3.663147, 0.464029], [8.080618, 9.794886, 0.247982], [5.80577, 6.585124, 1.153038], [8.19482, 2.049732, 0.989935], [5.742407, 9.390702, 1.886165], [8.117957, 4.939755, 1.566528], [5.934145, 1.633522, 2.665054], [8.077655, 7.747257, 2.355253], [5.783837, 4.512145, 3.134393], [8.036362, 0.025533, 3.103841], [5.684334, 7.258314, 4.0143], [8.426219, 2.843702, 3.709835], [5.539277, -0.412815, 4.636277], [7.761716, 5.710673, 4.422176], [4.59351, 2.62554, 14.116963], [7.843788, -2.692462, 14.452464], [4.18791, 5.311663, 13.444288], [6.572964, 0.812288, 13.72427], [4.875748, -2.419723, 12.813399], [6.75427, 3.764682, 13.100728], [4.46738, 0.410212, 12.159538], [6.805904, 6.491472, 12.125931], [4.506269, 3.333716, 11.389454], [7.003376, -1.235673, 11.780823], [4.491386, 6.096689, 10.534258], [6.796627, 1.670412, 11.020416], [4.608379, -1.649528, 10.119512], [6.878789, 4.450624, 10.15898], [4.512272, 1.256206, 9.388523], [6.782683, 7.356358, 9.427991], [4.594434, 4.036418, 8.527087], [6.899676, -0.389859, 9.013244], [4.387685, 6.942502, 7.76668], [6.884792, 2.373114, 8.158049], [4.585157, -0.784643, 7.421572], [6.923681, 5.296618, 7.387965], [4.636791, 1.942148, 6.446775], [6.515313, 8.126553, 6.734103], [4.818097, 4.894541, 5.823233], [7.203151, 0.395167, 6.103214], [3.547273, 8.399292, 5.095038], [6.797551, 3.08129, 5.43054]]}}, {"cell": "Σ13(31-40) tilt boundary with one Pt", "site": "in place of one Ti, 0.7 Å from site 7, 9 neighbours at 2.50–2.99 Å and the next at 3.24", "energy_from_the_grain_eV": -0.538, "k_mesh": [4, 3, 2], "energy_eV": -290513.6584795366, "stress_GPa": [[-2.8963, -0.1089, -0.3528], [-0.1089, -0.5339, -0.2279], [-0.3528, -0.2279, -0.7642]], "total_site_moment_bohr_magnetons": 0.0, "start_made_by": "relaxation in the learned potential PET-MAD", "start_angstrom": {"symbols": ["Ti", "Ti", "Ti", "Ti", "Ti", "Ti", "Ti", "Ti", "Ti", "Ti", "Ti", "Ti", "Ti", "Ti", "Ti", "Ti", "Ti", "Ti", "Ti", "Ti", "Ti", "Ti", "Ti", "Ti", "Ti", "Ti", "Ti", "Ti", "Pt", "Ti", "Ti", "Ti", "Ti", "Ti", "Ti", "Ti", "Ti", "Ti", "Ti", "Ti", "Ti", "Ti", "Ti", "Ti", "Ti", "Ti", "Ti", "Ti", "Ti", "Ti", "Ti", "Ti", "Ti", "Ti", "Ti", "Ti", "Ti", "Ti", "Ti", "Ti", "Ti", "Ti", "Ti", "Ti", "Ti", "Ti", "Ti", "Ti", "Ti", "Ti", "Ti", "Ti", "Ti", "Ti", "Ti", "Ti", "Ti", "Ti", "Ti", "Ti", "Ti", "Ti", "Ti", "Ti", "Ti", "Ti", "Ti", "Ti", "Ti", "Ti", "Ti", "Ti", "Ti", "Ti", "Ti", "Ti", "Ti", "Ti", "Ti", "Ti", "Ti", "Ti", "Ti", "Ti", "Ti", "Ti", "Ti", "Ti", "Ti", "Ti", "Ti", "Ti"], "cell": [[9.2738, 0.0, 0.0], [0.0, 10.582654, 0.0], [2.086605, -4.938572, 19.524311]], "positions": [[8.24951, -0.036072, 15.11936], [10.460241, 6.151366, 14.973573], [7.884094, 2.99522, 15.685294], [10.327006, -1.523239, 15.543481], [8.025379, 5.767677, 16.554168], [10.304759, 1.271403, 16.29733], [7.967248, -2.010731, 17.210125], [10.243827, 4.195129, 17.031368], [7.985817, 0.868617, 17.899504], [10.330006, -3.602497, 17.717596], [7.899881, 3.684643, 18.530584], [10.248898, -0.778482, 18.36544], [7.988535, -4.029506, 19.334113], [10.290217, 2.100523, 19.039662], [1.202903, 3.709939, 0.463403], [3.520278, 9.841343, 0.271158], [1.204079, 6.616852, 1.163123], [3.584939, 2.112841, 1.001309], [1.146673, 9.434133, 1.927983], [3.508556, 4.989122, 1.571748], [1.315561, 1.681087, 2.688272], [3.468225, 7.775825, 2.345964], [1.166351, 4.550458, 3.134773], [3.423615, 0.074713, 3.122467], [1.061558, 7.296697, 4.026134], [3.810162, 2.88892, 3.726896], [0.913901, -0.369972, 4.653697], [3.127334, 5.746466, 4.437418], [8.861653, 2.229319, 13.482816], [3.170482, -2.704564, 14.457686], [8.805155, 5.254091, 13.49457], [1.870832, 0.690071, 13.697879], [9.495246, -2.502015, 12.8173], [1.884204, 3.592324, 13.532065], [9.080465, 0.211273, 12.006321], [2.061924, 6.262577, 12.216473], [9.119763, 3.380354, 11.227824], [2.330328, -1.3697, 11.766226], [9.083707, 6.074281, 10.471751], [2.085568, 1.583665, 11.086417], [9.20395, -1.743582, 10.063606], [2.219895, 4.412578, 10.187013], [9.121191, 1.249025, 9.360415], [2.143691, 7.291073, 9.467388], [9.214947, 4.068781, 8.494522], [2.23592, -0.424562, 9.057259], [9.003214, 6.972805, 7.731556], [2.218233, 2.349712, 8.207843], [9.225452, -0.750488, 7.393], [2.279873, 5.289157, 7.39377], [9.269039, 1.982313, 6.432342], [1.895664, 8.142481, 6.761493], [9.468633, 4.936435, 5.801904], [2.562717, 0.416863, 6.132274], [8.17219, 8.445411, 5.072715], [2.171922, 3.10949, 5.452201], [3.641606, -0.009901, 15.159712], [5.902981, 6.069568, 14.898278], [3.162639, 2.882186, 16.066162], [5.682856, -1.60857, 15.570215], [3.417977, 5.716191, 16.46031], [5.723938, 1.223516, 16.356619], [3.328514, -2.021023, 17.224317], [5.593975, 4.083968, 16.871588], [3.321658, 0.790688, 17.974737], [5.669429, -3.658217, 17.695565], [3.292908, 3.755917, 18.65158], [5.629701, -0.825172, 18.384479], [3.343909, -4.048862, 19.355962], [5.620669, 2.071686, 19.066002], [5.846513, 3.743237, 0.45013], [8.112264, 9.838339, 0.292237], [5.849774, 6.631956, 1.112504], [8.216043, 2.124806, 1.009561], [5.775775, 9.417597, 1.921878], [8.149599, 5.002759, 1.561627], [5.943208, 1.674014, 2.675411], [8.108165, 7.786587, 2.348366], [5.80839, 4.553878, 3.11934], [8.055344, 0.082059, 3.12086], [5.693251, 7.288366, 4.001425], [8.437, 2.892267, 3.714517], [5.545817, -0.374288, 4.659764], [7.769745, 5.750052, 4.426075], [4.536961, 2.561478, 14.117472], [7.810889, -2.699461, 14.437207], [4.118077, 5.217959, 13.497733], [6.456974, 0.649391, 13.738565], [4.855297, -2.475062, 12.831053], [6.646419, 3.760875, 13.054951], [4.419862, 0.332105, 12.149993], [6.827993, 6.441529, 12.133614], [4.399566, 3.298447, 11.46205], [6.94597, -1.318607, 11.737385], [4.458294, 6.072144, 10.613512], [6.76233, 1.658715, 11.082254], [4.577331, -1.677365, 10.103133], [6.809808, 4.399382, 10.165106], [4.490587, 1.272763, 9.427124], [6.741917, 7.305599, 9.411942], [4.56241, 4.041646, 8.535784], [6.883416, -0.399609, 9.040797], [4.373038, 6.942372, 7.78064], [6.862141, 2.362283, 8.182549], [4.578315, -0.75816, 7.432738], [6.915532, 5.294134, 7.377234], [4.628883, 1.972995, 6.469259], [6.511228, 8.143571, 6.74422], [4.827119, 4.928892, 5.813555], [7.201309, 0.426201, 6.118965], [3.552448, 8.436596, 5.091509], [6.795495, 3.10837, 5.435132]]}, "relaxed_by_dft_angstrom": {"symbols": ["Ti", "Ti", "Ti", "Ti", "Ti", "Ti", "Ti", "Ti", "Ti", "Ti", "Ti", "Ti", "Ti", "Ti", "Ti", "Ti", "Ti", "Ti", "Ti", "Ti", "Ti", "Ti", "Ti", "Ti", "Ti", "Ti", "Ti", "Ti", "Pt", "Ti", "Ti", "Ti", "Ti", "Ti", "Ti", "Ti", "Ti", "Ti", "Ti", "Ti", "Ti", "Ti", "Ti", "Ti", "Ti", "Ti", "Ti", "Ti", "Ti", "Ti", "Ti", "Ti", "Ti", "Ti", "Ti", "Ti", "Ti", "Ti", "Ti", "Ti", "Ti", "Ti", "Ti", "Ti", "Ti", "Ti", "Ti", "Ti", "Ti", "Ti", "Ti", "Ti", "Ti", "Ti", "Ti", "Ti", "Ti", "Ti", "Ti", "Ti", "Ti", "Ti", "Ti", "Ti", "Ti", "Ti", "Ti", "Ti", "Ti", "Ti", "Ti", "Ti", "Ti", "Ti", "Ti", "Ti", "Ti", "Ti", "Ti", "Ti", "Ti", "Ti", "Ti", "Ti", "Ti", "Ti", "Ti", "Ti", "Ti", "Ti", "Ti", "Ti"], "cell": [[9.2738, 0.0, 0.0], [0.0, 10.582654, 0.0], [2.086605, -4.938572, 19.524311]], "positions": [[8.249421, -0.005579, 15.083756], [10.480911, 6.192442, 14.961831], [7.840226, 2.957958, 15.712634], [10.330079, -1.514335, 15.545363], [8.023713, 5.745557, 16.522512], [10.309085, 1.234993, 16.319135], [7.984957, -2.007289, 17.203905], [10.20921, 4.194883, 16.978688], [7.987148, 0.845537, 17.910734], [10.340348, -3.625599, 17.706237], [7.889725, 3.695485, 18.527491], [10.263573, -0.804604, 18.386366], [7.993822, -4.023956, 19.329137], [10.28315, 2.107292, 19.030983], [1.221561, 3.703111, 0.471452], [3.520091, 9.838768, 0.25719], [1.21322, 6.625602, 1.150738], [3.594206, 2.099363, 1.007782], [1.156603, 9.436286, 1.9118], [3.522467, 4.988599, 1.575102], [1.323558, 1.680498, 2.69677], [3.480553, 7.769676, 2.345042], [1.175372, 4.5571, 3.130691], [3.429226, 0.068308, 3.122641], [1.067501, 7.2916, 4.021215], [3.816009, 2.886239, 3.726643], [0.910347, -0.382833, 4.655472], [3.112326, 5.741108, 4.460284], [8.937628, 2.266867, 13.576905], [3.186044, -2.682134, 14.456806], [8.768762, 5.255402, 13.579021], [1.904091, 0.700024, 13.711761], [9.483959, -2.505655, 12.802646], [1.913252, 3.629571, 13.422953], [9.059003, 0.234457, 12.06856], [2.102188, 6.335474, 12.181689], [9.112515, 3.381568, 11.257555], [2.325615, -1.340246, 11.754301], [9.08199, 6.052456, 10.508423], [2.076214, 1.585268, 11.110133], [9.188875, -1.726241, 10.066197], [2.217662, 4.42735, 10.188452], [9.113181, 1.23958, 9.366584], [2.131199, 7.304327, 9.460101], [9.212978, 4.054356, 8.488235], [2.211572, -0.421825, 9.03477], [9.004463, 6.949446, 7.736604], [2.216716, 2.353181, 8.201363], [9.19444, -0.76857, 7.40635], [2.277762, 5.291455, 7.400652], [9.272919, 1.967976, 6.43669], [1.894413, 8.137426, 6.762258], [9.483187, 4.931879, 5.79583], [2.563795, 0.41418, 6.121638], [8.171973, 8.435787, 5.075419], [2.178497, 3.111174, 5.46384], [3.606596, -0.0034, 15.17015], [5.918089, 6.093351, 14.880188], [3.087985, 2.875267, 15.997549], [5.690688, -1.59027, 15.574255], [3.423124, 5.699179, 16.433884], [5.697423, 1.213608, 16.379668], [3.342889, -2.020024, 17.217088], [5.55315, 4.070264, 16.84079], [3.326974, 0.790389, 17.979338], [5.677162, -3.66178, 17.693875], [3.278259, 3.749209, 18.610939], [5.638613, -0.840201, 18.398417], [3.34919, -4.052766, 19.346882], [5.625509, 2.071554, 19.066744], [5.860034, 3.726409, 0.464195], [8.107989, 9.835411, 0.289168], [5.863765, 6.633929, 1.114823], [8.230763, 2.117533, 1.013749], [5.776703, 9.419478, 1.918796], [8.164475, 5.001014, 1.559266], [5.953727, 1.672554, 2.675488], [8.125764, 7.78363, 2.348285], [5.82271, 4.560215, 3.120503], [8.061459, 0.07187, 3.11775], [5.702351, 7.284344, 3.990998], [8.438887, 2.887839, 3.719519], [5.540881, -0.370583, 4.662865], [7.752112, 5.74208, 4.450635], [4.537837, 2.575751, 14.111006], [7.821944, -2.675723, 14.443212], [4.108402, 5.240133, 13.492768], [6.43698, 0.671801, 13.766985], [4.840156, -2.474807, 12.824948], [6.673682, 3.765644, 13.083902], [4.423994, 0.339473, 12.16504], [6.807983, 6.421633, 12.142637], [4.422343, 3.310796, 11.441103], [6.942863, -1.330445, 11.758158], [4.465182, 6.07181, 10.573944], [6.757234, 1.659363, 11.080604], [4.556458, -1.679796, 10.096956], [6.815167, 4.41161, 10.147496], [4.463102, 1.254167, 9.438513], [6.753047, 7.322704, 9.427426], [4.561034, 4.029917, 8.526919], [6.855561, -0.398583, 9.049099], [4.374566, 6.94097, 7.775657], [6.856066, 2.342261, 8.187618], [4.565547, -0.754946, 7.432549], [6.897805, 5.282364, 7.391917], [4.629572, 1.964612, 6.466359], [6.510696, 8.135404, 6.746679], [4.840898, 4.930881, 5.798861], [7.204068, 0.417126, 6.108506], [3.555113, 8.43357, 5.086289], [6.800794, 3.105896, 5.448982]]}}, {"cell": "Σ13(31-40) tilt boundary with one Pt", "site": "in place of one Ti, 0.0 Å from site 10, 12 neighbours at 2.60–3.24 Å and the next at 4.00", "energy_from_the_grain_eV": -0.411, "k_mesh": [4, 3, 2], "energy_eV": -290513.5263299417, "stress_GPa": [[-2.9015, -0.0168, -0.1199], [-0.0168, -0.2104, 0.0082], [-0.1199, 0.0082, -0.5241]], "total_site_moment_bohr_magnetons": 0.0, "start_made_by": "relaxation in the learned potential PET-MAD", "start_angstrom": {"symbols": ["Ti", "Ti", "Ti", "Ti", "Ti", "Ti", "Ti", "Ti", "Ti", "Ti", "Ti", "Ti", "Ti", "Ti", "Ti", "Ti", "Ti", "Ti", "Ti", "Ti", "Ti", "Ti", "Pt", "Ti", "Ti", "Ti", "Ti", "Ti", "Ti", "Ti", "Ti", "Ti", "Ti", "Ti", "Ti", "Ti", "Ti", "Ti", "Ti", "Ti", "Ti", "Ti", "Ti", "Ti", "Ti", "Ti", "Ti", "Ti", "Ti", "Ti", "Ti", "Ti", "Ti", "Ti", "Ti", "Ti", "Ti", "Ti", "Ti", "Ti", "Ti", "Ti", "Ti", "Ti", "Ti", "Ti", "Ti", "Ti", "Ti", "Ti", "Ti", "Ti", "Ti", "Ti", "Ti", "Ti", "Ti", "Ti", "Ti", "Ti", "Ti", "Ti", "Ti", "Ti", "Ti", "Ti", "Ti", "Ti", "Ti", "Ti", "Ti", "Ti", "Ti", "Ti", "Ti", "Ti", "Ti", "Ti", "Ti", "Ti", "Ti", "Ti", "Ti", "Ti", "Ti", "Ti", "Ti", "Ti", "Ti", "Ti", "Ti", "Ti"], "cell": [[9.2738, 0.0, 0.0], [0.0, 10.582654, 0.0], [2.086605, -4.938572, 19.524311]], "positions": [[8.281923, -0.007915, 15.125939], [10.494315, 6.101643, 14.909811], [7.600018, 2.853137, 15.836789], [10.345948, -1.556935, 15.562849], [7.993933, 5.673849, 16.450026], [10.265956, 1.17638, 16.436546], [7.95408, -2.040348, 17.227933], [10.093391, 4.05743, 16.896951], [7.913787, 0.766268, 17.969035], [10.298611, -3.678724, 17.649383], [7.834429, 3.627291, 18.58171], [10.234864, -0.876903, 18.455058], [7.956779, -4.104965, 19.258427], [10.217668, 2.012898, 19.111841], [1.196341, 3.623542, 0.531572], [3.439041, 9.780541, 0.229941], [1.163016, 6.619255, 1.207198], [3.613059, 1.990672, 0.955221], [1.109426, 9.387288, 1.902464], [3.466333, 4.923623, 1.642832], [1.30351, 1.672826, 2.591656], [3.472665, 7.790796, 2.351707], [1.138468, 4.539562, 3.144358], [3.394097, 0.06099, 3.101472], [1.040907, 7.273052, 3.937835], [3.782631, 2.841163, 3.689457], [0.906654, -0.374129, 4.625305], [3.084975, 5.753359, 4.418304], [9.234721, 2.619388, 14.12634], [3.212989, -2.706616, 14.483835], [8.82461, 5.308914, 13.447856], [1.934772, 0.798291, 13.738623], [9.516491, -2.416988, 12.827662], [2.118722, 3.752128, 13.101686], [9.106047, 0.412185, 12.16341], [2.176483, 6.491368, 12.130845], [9.143231, 3.335226, 11.392267], [2.370168, -1.241688, 11.785482], [9.129636, 6.104883, 10.537979], [2.162635, 1.6651, 11.027391], [9.243419, -1.645101, 10.126246], [2.244055, 4.452241, 10.166555], [9.150977, 1.258854, 9.393579], [2.144747, 7.366356, 9.418112], [9.227299, 4.044981, 8.539006], [2.263272, -0.391949, 9.013168], [9.02103, 6.944759, 7.756292], [2.253312, 2.378466, 8.160958], [9.224531, -0.78343, 7.421918], [2.269977, 5.294847, 7.395295], [9.287234, 1.947564, 6.464116], [1.861208, 8.123884, 6.696528], [9.449929, 4.874516, 5.8467], [2.561853, 0.42484, 6.103107], [8.203598, 8.421751, 5.089077], [2.147801, 3.111292, 5.446177], [3.638248, -0.006729, 15.133518], [5.851469, 6.107016, 14.907867], [2.96722, 2.851822, 15.839847], [5.713748, -1.547482, 15.559384], [3.353346, 5.66538, 16.462884], [5.58858, 1.192279, 16.441292], [3.317538, -2.025576, 17.2354], [5.464994, 4.064128, 16.894032], [3.276388, 0.744996, 18.043192], [5.646195, -3.683431, 17.644339], [3.20276, 3.610915, 18.569567], [5.586994, -0.879618, 18.441012], [3.320289, -4.083817, 19.316285], [5.574748, 2.002127, 19.11816], [5.816923, 3.704422, 0.496947], [8.093763, 9.785346, 0.219933], [5.806651, 6.562846, 1.161946], [8.17054, 2.011944, 0.969569], [5.743467, 9.459975, 1.862395], [8.135282, 4.94313, 1.646497], [5.956833, 1.66906, 2.708535], [8.033841, 7.810547, 2.342635], [5.781323, 4.541813, 3.152467], [8.044491, 0.054514, 3.100178], [5.675986, 7.274768, 4.044203], [8.487726, 2.849825, 3.696344], [5.54119, -0.404158, 4.615018], [7.779414, 5.755123, 4.431725], [4.597052, 2.621034, 14.122631], [7.84659, -2.700843, 14.47381], [4.185126, 5.309964, 13.448601], [6.571526, 0.804105, 13.739481], [4.875925, -2.415168, 12.826623], [6.755282, 3.755053, 13.100574], [4.470481, 0.414797, 12.161358], [6.804877, 6.490689, 12.128221], [4.507384, 3.340481, 11.383049], [7.005097, -1.238801, 11.78885], [4.490518, 6.105513, 10.521291], [6.798152, 1.668907, 11.023065], [4.611164, -1.641574, 10.120704], [6.877318, 4.453796, 10.162383], [4.515382, 1.262485, 9.385137], [6.780648, 7.358856, 9.420207], [4.591778, 4.049404, 8.517713], [6.901475, -0.38215, 9.009499], [4.371282, 6.964037, 7.737202], [6.884981, 2.383376, 8.150102], [4.587413, -0.767556, 7.417351], [6.918304, 5.316845, 7.380232], [4.639613, 1.951259, 6.419761], [6.519328, 8.145397, 6.730772], [4.793512, 4.895594, 5.814711], [7.205635, 0.418187, 6.087511], [3.525511, 8.436526, 5.07404], [6.825635, 3.121404, 5.435356]]}, "relaxed_by_dft_angstrom": {"symbols": ["Ti", "Ti", "Ti", "Ti", "Ti", "Ti", "Ti", "Ti", "Ti", "Ti", "Ti", "Ti", "Ti", "Ti", "Ti", "Ti", "Ti", "Ti", "Ti", "Ti", "Ti", "Ti", "Pt", "Ti", "Ti", "Ti", "Ti", "Ti", "Ti", "Ti", "Ti", "Ti", "Ti", "Ti", "Ti", "Ti", "Ti", "Ti", "Ti", "Ti", "Ti", "Ti", "Ti", "Ti", "Ti", "Ti", "Ti", "Ti", "Ti", "Ti", "Ti", "Ti", "Ti", "Ti", "Ti", "Ti", "Ti", "Ti", "Ti", "Ti", "Ti", "Ti", "Ti", "Ti", "Ti", "Ti", "Ti", "Ti", "Ti", "Ti", "Ti", "Ti", "Ti", "Ti", "Ti", "Ti", "Ti", "Ti", "Ti", "Ti", "Ti", "Ti", "Ti", "Ti", "Ti", "Ti", "Ti", "Ti", "Ti", "Ti", "Ti", "Ti", "Ti", "Ti", "Ti", "Ti", "Ti", "Ti", "Ti", "Ti", "Ti", "Ti", "Ti", "Ti", "Ti", "Ti", "Ti", "Ti", "Ti", "Ti", "Ti", "Ti"], "cell": [[9.2738, 0.0, 0.0], [0.0, 10.582654, 0.0], [2.086605, -4.938572, 19.524311]], "positions": [[8.282488, -0.004863, 15.12563], [10.500696, 6.100752, 14.903119], [7.600051, 2.853564, 15.844164], [10.340744, -1.559378, 15.555829], [7.993856, 5.683144, 16.444386], [10.265209, 1.180996, 16.439674], [7.950701, -2.029372, 17.230817], [10.091591, 4.062062, 16.88716], [7.914156, 0.776688, 17.973478], [10.297174, -3.676907, 17.648067], [7.841641, 3.656162, 18.584849], [10.230959, -0.868179, 18.430169], [7.95216, -4.095813, 19.267198], [10.213098, 2.042124, 19.103974], [1.183403, 3.61456, 0.509851], [3.435803, 9.797013, 0.233585], [1.171072, 6.659808, 1.183422], [3.612575, 2.019737, 0.955381], [1.108297, 9.413918, 1.898978], [3.456303, 4.954907, 1.64602], [1.331476, 1.698561, 2.607146], [3.481992, 7.819713, 2.362461], [1.151341, 4.522164, 3.132857], [3.413303, 0.05905, 3.092476], [1.026338, 7.210763, 3.906051], [3.800692, 2.839361, 3.703035], [0.929214, -0.38711, 4.615075], [3.068973, 5.696391, 4.459035], [9.23476, 2.618899, 14.128334], [3.214739, -2.707515, 14.481888], [8.823937, 5.306195, 13.448286], [1.935336, 0.804662, 13.74], [9.513647, -2.421531, 12.827347], [2.120505, 3.755198, 13.102149], [9.107247, 0.412924, 12.163203], [2.173241, 6.488584, 12.124607], [9.148744, 3.331577, 11.392966], [2.368632, -1.241215, 11.789396], [9.131704, 6.096401, 10.530718], [2.165982, 1.662357, 11.023291], [9.246341, -1.653665, 10.130792], [2.246225, 4.450276, 10.156962], [9.152465, 1.251947, 9.391833], [2.143689, 7.362719, 9.41418], [9.235257, 4.029269, 8.532707], [2.261912, -0.398308, 9.011826], [9.022514, 6.935617, 7.758337], [2.256308, 2.360746, 8.157361], [9.22815, -0.792276, 7.423022], [2.259114, 5.281045, 7.382545], [9.29291, 1.931469, 6.462977], [1.832928, 8.114574, 6.664649], [9.439011, 4.870005, 5.817901], [2.571701, 0.412762, 6.087633], [8.208791, 8.419499, 5.086589], [2.133081, 3.104343, 5.418418], [3.631516, -0.01398, 15.141349], [5.856916, 6.10398, 14.904956], [2.972465, 2.85916, 15.848839], [5.71315, -1.554143, 15.551524], [3.352214, 5.67523, 16.460344], [5.592706, 1.183134, 16.442291], [3.31895, -2.014626, 17.219929], [5.467425, 4.067118, 16.893531], [3.273061, 0.761983, 18.053617], [5.645103, -3.680584, 17.646754], [3.197618, 3.651786, 18.554403], [5.585476, -0.86213, 18.429125], [3.310961, -4.075418, 19.310361], [5.582382, 2.042181, 19.097988], [5.810988, 3.719579, 0.503015], [8.096886, 9.806029, 0.232791], [5.809313, 6.571231, 1.169223], [8.155442, 2.025344, 0.976781], [5.753215, 9.468821, 1.864336], [8.146614, 4.966053, 1.641601], [5.967506, 1.667107, 2.72303], [8.031934, 7.824354, 2.343897], [5.787452, 4.527143, 3.135491], [8.058512, 0.069788, 3.124544], [5.653917, 7.251978, 4.046837], [8.491266, 2.894553, 3.727053], [5.551874, -0.436362, 4.615059], [7.730554, 5.752735, 4.45652], [4.593616, 2.614824, 14.12524], [7.847944, -2.701505, 14.473823], [4.188977, 5.306407, 13.444533], [6.568889, 0.799816, 13.743031], [4.874652, -2.422133, 12.82412], [6.756624, 3.75097, 13.104088], [4.472413, 0.412452, 12.166056], [6.806267, 6.485343, 12.129747], [4.506636, 3.334065, 11.386805], [7.005729, -1.240932, 11.792096], [4.491668, 6.099429, 10.525064], [6.799714, 1.668428, 11.022759], [4.61068, -1.645282, 10.1239], [6.881667, 4.447141, 10.166987], [4.518171, 1.249888, 9.387229], [6.777675, 7.358414, 9.426993], [4.600449, 4.04169, 8.521577], [6.903833, -0.39172, 9.016566], [4.364736, 6.956025, 7.738284], [6.878725, 2.3715, 8.1539], [4.590938, -0.779122, 7.430113], [6.907063, 5.307942, 7.402039], [4.643204, 1.945385, 6.407268], [6.514577, 8.128179, 6.735291], [4.805087, 4.904195, 5.831701], [7.196437, 0.398707, 6.104533], [3.525534, 8.407097, 5.10573], [6.817016, 3.098867, 5.438769]]}}, {"cell": "Σ13(31-40) tilt boundary with one Pt", "site": "in place of one Ti, 0.3 Å from site 3, 10 neighbours at 2.44–3.12 Å and the next at 3.37", "energy_from_the_grain_eV": -0.331, "k_mesh": [4, 3, 2], "energy_eV": -290513.45185371593, "stress_GPa": [[-3.1096, 0.0258, -0.1052], [0.0258, -0.0424, 0.1427], [-0.1052, 0.1427, -0.8772]], "total_site_moment_bohr_magnetons": 0.0, "start_made_by": "relaxation in the learned potential PET-MAD", "start_angstrom": {"symbols": ["Ti", "Ti", "Ti", "Ti", "Ti", "Ti", "Ti", "Ti", "Ti", "Ti", "Ti", "Ti", "Ti", "Ti", "Ti", "Ti", "Ti", "Ti", "Ti", "Ti", "Ti", "Ti", "Ti", "Ti", "Ti", "Ti", "Ti", "Ti", "Ti", "Ti", "Ti", "Ti", "Ti", "Ti", "Ti", "Ti", "Ti", "Ti", "Ti", "Ti", "Ti", "Ti", "Ti", "Ti", "Ti", "Ti", "Ti", "Ti", "Ti", "Ti", "Ti", "Ti", "Ti", "Ti", "Ti", "Ti", "Ti", "Ti", "Ti", "Ti", "Ti", "Ti", "Ti", "Ti", "Ti", "Ti", "Ti", "Ti", "Ti", "Ti", "Ti", "Ti", "Ti", "Ti", "Ti", "Ti", "Ti", "Ti", "Ti", "Ti", "Ti", "Ti", "Ti", "Ti", "Ti", "Ti", "Pt", "Ti", "Ti", "Ti", "Ti", "Ti", "Ti", "Ti", "Ti", "Ti", "Ti", "Ti", "Ti", "Ti", "Ti", "Ti", "Ti", "Ti", "Ti", "Ti", "Ti", "Ti", "Ti", "Ti", "Ti", "Ti"], "cell": [[9.2738, 0.0, 0.0], [0.0, 10.582654, 0.0], [2.086605, -4.938572, 19.524311]], "positions": [[8.200697, -0.008604, 15.144216], [10.316234, 6.307058, 15.064932], [7.540992, 2.854728, 15.82563], [10.345229, -1.42874, 15.478833], [7.893256, 5.647125, 16.458449], [10.201959, 1.208418, 16.444925], [7.941278, -2.071657, 17.179777], [10.083956, 4.086224, 16.839677], [7.879417, 0.745408, 18.004205], [10.239223, -3.745971, 17.73643], [7.845854, 3.618082, 18.576534], [10.194158, -0.891087, 18.403212], [7.898773, -4.108967, 19.302829], [10.207059, 2.004669, 19.093508], [1.15487, 3.632469, 0.451665], [3.43563, 9.758607, 0.272323], [1.158593, 6.562386, 1.175231], [3.539878, 2.036948, 1.003187], [1.110084, 9.384781, 1.911283], [3.47379, 4.915451, 1.541405], [1.302615, 1.627345, 2.677802], [3.440315, 7.722708, 2.362733], [1.162024, 4.498698, 3.138017], [3.409995, 0.023174, 3.116015], [1.058396, 7.251639, 4.032294], [3.801851, 2.837838, 3.720588], [0.918234, -0.409644, 4.657742], [3.147456, 5.708098, 4.422717], [9.226189, 2.656664, 14.124268], [3.180181, -2.723061, 14.430348], [8.821857, 5.330546, 13.483797], [1.972522, 0.949348, 13.716008], [9.455194, -2.379387, 12.843518], [2.201745, 3.998635, 13.3921], [9.098056, 0.455493, 12.20336], [2.107183, 6.564704, 12.122216], [9.253661, 3.417281, 11.466143], [2.360779, -1.183505, 11.839079], [9.149279, 6.127284, 10.492979], [2.184619, 1.726576, 11.058068], [9.269956, -1.623549, 10.166581], [2.296083, 4.525313, 10.202064], [9.191605, 1.289097, 9.413244], [2.17229, 7.387026, 9.43655], [9.279251, 4.037182, 8.555447], [2.282678, -0.354229, 9.043898], [9.046158, 6.958297, 7.749121], [2.282342, 2.398823, 8.188622], [9.247544, -0.78206, 7.44803], [2.312997, 5.314353, 7.406909], [9.295981, 1.943165, 6.473672], [1.89928, 8.142721, 6.738653], [9.475001, 4.885921, 5.835903], [2.579979, 0.407058, 6.121994], [8.198868, 8.40658, 5.097872], [2.177027, 3.091207, 5.448344], [3.644617, -0.027255, 15.090751], [5.708979, 5.960131, 14.836957], [2.999751, 2.768541, 15.936769], [5.652659, -1.646365, 15.534683], [3.275478, 5.599199, 16.428089], [5.597597, 1.143003, 16.41157], [3.233859, -2.092042, 17.148743], [5.458548, 4.057189, 17.010109], [3.25227, 0.705367, 17.985325], [5.585701, -3.702884, 17.603646], [3.156483, 3.651212, 18.599347], [5.555975, -0.949154, 18.373753], [3.302688, -4.116662, 19.291202], [5.552264, 2.019514, 19.09193], [5.799876, 3.639938, 0.461021], [8.063106, 9.782484, 0.292272], [5.801046, 6.574821, 1.16482], [8.179674, 2.019386, 1.002881], [5.743396, 9.381143, 1.911874], [8.111637, 4.913072, 1.581334], [5.940656, 1.630496, 2.676664], [8.081137, 7.735336, 2.36352], [5.779483, 4.510014, 3.13917], [8.045965, 0.020774, 3.130678], [5.699565, 7.25711, 4.026932], [8.447046, 2.836918, 3.725164], [5.551067, -0.407515, 4.650192], [7.783806, 5.70896, 4.428547], [4.559525, 2.708005, 14.175037], [7.767573, -2.730227, 14.456458], [4.382187, 5.316302, 12.86227], [6.514267, 0.822191, 13.747806], [4.830199, -2.34805, 12.772663], [6.813872, 3.704078, 13.072314], [4.483129, 0.46864, 12.117623], [6.872176, 6.541744, 12.093806], [4.579099, 3.289759, 11.310325], [6.986772, -1.204094, 11.796467], [4.527365, 6.124607, 10.444473], [6.867517, 1.702718, 11.008443], [4.624094, -1.627452, 10.112735], [6.949406, 4.456926, 10.137068], [4.550457, 1.252508, 9.384903], [6.821997, 7.388567, 9.416235], [4.630994, 4.041134, 8.521989], [6.933495, -0.370452, 9.013341], [4.406682, 6.960627, 7.746973], [6.915733, 2.392295, 8.151203], [4.600181, -0.781205, 7.422238], [6.952931, 5.305526, 7.400366], [4.654812, 1.941246, 6.447678], [6.535523, 8.137574, 6.728579], [4.838226, 4.891205, 5.824415], [7.218898, 0.401254, 6.118714], [3.553718, 8.40846, 5.088318], [6.813229, 3.083196, 5.431851]]}, "relaxed_by_dft_angstrom": {"symbols": ["Ti", "Ti", "Ti", "Ti", "Ti", "Ti", "Ti", "Ti", "Ti", "Ti", "Ti", "Ti", "Ti", "Ti", "Ti", "Ti", "Ti", "Ti", "Ti", "Ti", "Ti", "Ti", "Ti", "Ti", "Ti", "Ti", "Ti", "Ti", "Ti", "Ti", "Ti", "Ti", "Ti", "Ti", "Ti", "Ti", "Ti", "Ti", "Ti", "Ti", "Ti", "Ti", "Ti", "Ti", "Ti", "Ti", "Ti", "Ti", "Ti", "Ti", "Ti", "Ti", "Ti", "Ti", "Ti", "Ti", "Ti", "Ti", "Ti", "Ti", "Ti", "Ti", "Ti", "Ti", "Ti", "Ti", "Ti", "Ti", "Ti", "Ti", "Ti", "Ti", "Ti", "Ti", "Ti", "Ti", "Ti", "Ti", "Ti", "Ti", "Ti", "Ti", "Ti", "Ti", "Ti", "Ti", "Pt", "Ti", "Ti", "Ti", "Ti", "Ti", "Ti", "Ti", "Ti", "Ti", "Ti", "Ti", "Ti", "Ti", "Ti", "Ti", "Ti", "Ti", "Ti", "Ti", "Ti", "Ti", "Ti", "Ti", "Ti", "Ti"], "cell": [[9.2738, 0.0, 0.0], [0.0, 10.582654, 0.0], [2.086605, -4.938572, 19.524311]], "positions": [[8.250574, -0.006758, 15.12631], [10.459426, 6.163388, 14.938554], [7.560417, 2.852643, 15.841088], [10.352824, -1.515331, 15.517482], [7.972802, 5.652256, 16.429853], [10.229915, 1.196511, 16.43383], [7.958824, -2.06066, 17.183249], [10.091173, 4.070317, 16.872505], [7.907369, 0.749724, 17.994827], [10.277565, -3.725923, 17.666511], [7.854285, 3.631216, 18.581076], [10.221433, -0.899619, 18.392694], [7.928186, -4.113141, 19.283145], [10.221063, 2.015855, 19.101871], [1.172638, 3.633271, 0.456955], [3.441352, 9.761116, 0.281521], [1.170656, 6.562004, 1.176175], [3.557626, 2.032627, 0.989604], [1.102261, 9.371247, 1.907971], [3.480977, 4.910844, 1.556808], [1.294476, 1.616691, 2.651409], [3.441825, 7.728553, 2.371666], [1.15435, 4.49121, 3.137036], [3.402563, 0.014337, 3.111055], [1.054617, 7.248562, 4.037743], [3.79037, 2.827929, 3.715237], [0.911546, -0.411154, 4.649467], [3.143211, 5.699756, 4.410132], [9.232726, 2.655592, 14.140795], [3.217415, -2.64984, 14.413366], [8.810331, 5.324266, 13.442149], [1.946148, 0.867506, 13.741404], [9.488188, -2.366028, 12.844692], [2.101038, 3.854317, 13.168992], [9.111625, 0.457211, 12.174559], [2.09238, 6.587154, 12.110707], [9.158179, 3.378149, 11.402315], [2.375484, -1.178372, 11.831194], [9.129595, 6.122399, 10.498729], [2.178936, 1.728943, 11.046689], [9.27472, -1.631031, 10.149812], [2.243219, 4.496767, 10.18047], [9.175002, 1.283775, 9.394242], [2.161424, 7.377521, 9.414372], [9.25874, 4.046836, 8.518909], [2.276973, -0.356422, 9.037115], [9.035494, 6.958177, 7.753158], [2.266716, 2.399706, 8.167742], [9.240017, -0.782035, 7.436399], [2.301517, 5.315662, 7.385978], [9.283788, 1.941239, 6.455967], [1.897276, 8.137735, 6.740913], [9.4598, 4.888038, 5.827801], [2.572478, 0.398971, 6.124654], [8.193181, 8.395192, 5.102417], [2.163786, 3.076696, 5.434885], [3.647276, 0.013055, 15.119079], [5.793159, 5.988577, 14.847609], [2.975425, 2.803753, 15.90886], [5.693074, -1.599165, 15.529718], [3.346533, 5.612294, 16.426765], [5.602929, 1.167343, 16.42525], [3.292563, -2.07678, 17.161707], [5.48028, 4.071987, 16.981183], [3.26955, 0.726844, 17.993595], [5.634283, -3.702451, 17.615985], [3.177664, 3.643989, 18.585683], [5.581106, -0.919018, 18.385025], [3.319065, -4.116944, 19.287073], [5.575172, 2.020227, 19.09368], [5.81283, 3.643106, 0.460792], [8.077371, 9.786067, 0.278325], [5.805283, 6.565781, 1.170476], [8.189868, 2.022509, 0.98139], [5.745326, 9.375764, 1.905776], [8.119747, 4.912301, 1.567024], [5.933155, 1.620392, 2.658009], [8.0767, 7.728358, 2.365486], [5.783484, 4.497031, 3.139772], [8.035693, 0.014452, 3.126278], [5.691454, 7.252211, 4.037172], [8.428365, 2.829236, 3.709332], [5.536996, -0.407186, 4.652571], [7.779723, 5.701616, 4.41291], [4.549106, 2.768433, 14.237149], [7.820316, -2.712057, 14.447704], [4.123641, 5.419331, 13.157671], [6.55058, 0.848769, 13.733153], [4.867429, -2.33782, 12.831198], [6.746665, 3.734589, 13.118574], [4.480797, 0.502132, 12.17753], [6.832552, 6.48655, 12.113882], [4.566086, 3.367481, 11.382073], [7.010636, -1.211622, 11.790505], [4.505598, 6.11451, 10.566653], [6.838734, 1.672918, 10.996838], [4.625084, -1.621245, 10.153381], [6.918046, 4.478996, 10.111696], [4.526061, 1.280904, 9.408547], [6.79561, 7.388982, 9.431144], [4.603854, 4.06313, 8.544284], [6.919045, -0.372368, 9.017627], [4.409624, 6.94742, 7.787191], [6.893239, 2.392175, 8.150852], [4.588092, -0.777069, 7.441675], [6.939677, 5.313605, 7.370319], [4.643277, 1.948542, 6.461067], [6.518248, 8.141447, 6.740548], [4.814303, 4.886146, 5.839042], [7.211111, 0.393688, 6.11582], [3.556488, 8.395167, 5.105618], [6.800036, 3.070796, 5.422721]]}}, {"cell": "Σ13(31-40) tilt boundary with one Pt", "site": "interstitial, 12 neighbours at 2.56–3.33 Å and the next at 3.75", "energy_from_the_grain_eV": -0.154, "k_mesh": [4, 3, 2], "energy_eV": -293017.5625944909, "stress_GPa": [[-3.6742, 0.0323, -0.3348], [0.0323, -1.3712, -0.1378], [-0.3348, -0.1378, -2.2166]], "total_site_moment_bohr_magnetons": 0.0, "start_made_by": "relaxation in the learned potential PET-MAD", "start_angstrom": {"symbols": ["Ti", "Ti", "Ti", "Ti", "Ti", "Ti", "Ti", "Ti", "Ti", "Ti", "Ti", "Ti", "Ti", "Ti", "Ti", "Ti", "Ti", "Ti", "Ti", "Ti", "Ti", "Ti", "Ti", "Ti", "Ti", "Ti", "Ti", "Ti", "Ti", "Ti", "Ti", "Ti", "Ti", "Ti", "Ti", "Ti", "Ti", "Ti", "Ti", "Ti", "Ti", "Ti", "Ti", "Ti", "Ti", "Ti", "Ti", "Ti", "Ti", "Ti", "Ti", "Ti", "Ti", "Ti", "Ti", "Ti", "Ti", "Ti", "Ti", "Ti", "Ti", "Ti", "Ti", "Ti", "Ti", "Ti", "Ti", "Ti", "Ti", "Ti", "Ti", "Ti", "Ti", "Ti", "Ti", "Ti", "Ti", "Ti", "Ti", "Ti", "Ti", "Ti", "Ti", "Ti", "Ti", "Ti", "Ti", "Ti", "Ti", "Ti", "Ti", "Ti", "Ti", "Ti", "Ti", "Ti", "Ti", "Ti", "Ti", "Ti", "Ti", "Ti", "Ti", "Ti", "Ti", "Ti", "Ti", "Ti", "Ti", "Ti", "Ti", "Ti", "Pt"], "cell": [[9.2738, 0.0, 0.0], [0.0, 10.582654, 0.0], [2.086605, -4.938572, 19.524311]], "positions": [[8.201146, 0.019632, 15.083341], [10.314879, 6.459297, 14.994578], [7.922248, 2.986315, 15.789255], [10.30273, -1.394182, 15.500587], [8.026806, 5.718888, 16.498121], [10.265583, 1.304383, 16.361595], [7.958232, -2.03576, 17.143257], [10.228832, 4.144432, 17.312177], [7.966646, 0.839572, 17.908303], [10.285112, -3.598727, 17.768822], [7.876153, 3.669636, 18.612603], [10.221195, -0.818191, 18.38533], [7.965645, -4.059652, 19.294773], [10.30726, 2.062871, 19.096173], [1.177903, 3.641616, 0.4587], [3.521042, 9.847243, 0.322107], [1.201607, 6.549298, 1.205267], [3.568399, 2.085692, 0.994107], [1.137246, 9.393822, 1.978198], [3.493086, 4.950972, 1.530535], [1.284181, 1.614405, 2.680339], [3.45695, 7.747864, 2.32162], [1.15712, 4.472351, 3.112278], [3.40572, 0.044358, 3.148807], [1.039324, 7.229995, 4.024099], [3.785155, 2.852366, 3.690864], [0.896909, -0.432532, 4.651278], [3.120519, 5.704183, 4.367284], [10.655285, 3.766845, 14.796466], [3.148331, -2.651849, 14.456192], [8.775442, 5.323914, 13.391452], [1.811545, 0.842681, 13.663921], [9.428362, -2.419053, 12.793972], [2.066798, 3.623083, 12.520498], [9.040515, 0.288202, 11.979533], [2.023068, 6.434839, 12.185114], [9.033694, 3.29889, 11.108766], [2.293204, -1.287021, 11.771296], [9.068906, 6.048459, 10.496712], [2.100177, 1.563683, 10.880891], [9.182396, -1.731936, 10.067057], [2.189981, 4.398862, 9.993982], [9.089004, 1.192556, 9.273097], [2.103194, 7.305446, 9.411871], [9.171886, 4.030676, 8.415821], [2.217009, -0.461998, 8.966676], [8.990052, 6.905, 7.743565], [2.204582, 2.339097, 8.09492], [9.196542, -0.834315, 7.371475], [2.263884, 5.276525, 7.293931], [9.244234, 1.913781, 6.381029], [1.861207, 8.093374, 6.721607], [9.437136, 4.886453, 5.767581], [2.537577, 0.367069, 6.116849], [8.15204, 8.372645, 5.078065], [2.151111, 3.049958, 5.397945], [3.606068, 0.02922, 15.160575], [5.809268, 6.109385, 14.918549], [3.266946, 2.715152, 16.461677], [5.656883, -1.551731, 15.541486], [3.308179, 5.6347, 16.496071], [5.707992, 1.241703, 16.33036], [3.289353, -2.087413, 17.196045], [5.627418, 4.133076, 16.906892], [3.330455, 0.641703, 18.012418], [5.649318, -3.683352, 17.668217], [3.337274, 3.776279, 18.796496], [5.622412, -0.877589, 18.363352], [3.320443, -4.072509, 19.355346], [5.598237, 2.045988, 19.040906], [5.828336, 3.698182, 0.423721], [8.098439, 9.831409, 0.39358], [5.829493, 6.578453, 1.128547], [8.182939, 2.090858, 1.036045], [5.760961, 9.390146, 1.94757], [8.132918, 4.956696, 1.56501], [5.911752, 1.614897, 2.665101], [8.092455, 7.757496, 2.360246], [5.787141, 4.488686, 3.09779], [8.028629, 0.044017, 3.172012], [5.673349, 7.23508, 3.998473], [8.412004, 2.849738, 3.703043], [5.527188, -0.428944, 4.655538], [7.752772, 5.701982, 4.380565], [4.316796, 2.57791, 14.0783], [7.749158, -2.672012, 14.41416], [3.999455, 5.249722, 13.534193], [6.406328, 0.726177, 13.689852], [4.787897, -2.460693, 12.814098], [6.580272, 3.769333, 13.13777], [4.362131, 0.385418, 12.148105], [6.724824, 6.426669, 12.108526], [4.493202, 3.261602, 11.300877], [6.901405, -1.293881, 11.734751], [4.378285, 6.037786, 10.630111], [6.738411, 1.605547, 11.001728], [4.542313, -1.677777, 10.110722], [6.793394, 4.458979, 10.104485], [4.489994, 1.207118, 9.324313], [6.693799, 7.280567, 9.415698], [4.557179, 4.033272, 8.466903], [6.860305, -0.450281, 8.996491], [4.356098, 6.890009, 7.77844], [6.835454, 2.350817, 8.162071], [4.558709, -0.835163, 7.403468], [6.89653, 5.281085, 7.301488], [4.614271, 1.92102, 6.412016], [6.48304, 8.094005, 6.730191], [4.796093, 4.88691, 5.780217], [7.161029, 0.378209, 6.139547], [3.527203, 8.375062, 5.069433], [6.781656, 3.061649, 5.4184], [8.800105, 2.393942, 13.520773]]}, "relaxed_by_dft_angstrom": {"symbols": ["Ti", "Ti", "Ti", "Ti", "Ti", "Ti", "Ti", "Ti", "Ti", "Ti", "Ti", "Ti", "Ti", "Ti", "Ti", "Ti", "Ti", "Ti", "Ti", "Ti", "Ti", "Ti", "Ti", "Ti", "Ti", "Ti", "Ti", "Ti", "Ti", "Ti", "Ti", "Ti", "Ti", "Ti", "Ti", "Ti", "Ti", "Ti", "Ti", "Ti", "Ti", "Ti", "Ti", "Ti", "Ti", "Ti", "Ti", "Ti", "Ti", "Ti", "Ti", "Ti", "Ti", "Ti", "Ti", "Ti", "Ti", "Ti", "Ti", "Ti", "Ti", "Ti", "Ti", "Ti", "Ti", "Ti", "Ti", "Ti", "Ti", "Ti", "Ti", "Ti", "Ti", "Ti", "Ti", "Ti", "Ti", "Ti", "Ti", "Ti", "Ti", "Ti", "Ti", "Ti", "Ti", "Ti", "Ti", "Ti", "Ti", "Ti", "Ti", "Ti", "Ti", "Ti", "Ti", "Ti", "Ti", "Ti", "Ti", "Ti", "Ti", "Ti", "Ti", "Ti", "Ti", "Ti", "Ti", "Ti", "Ti", "Ti", "Ti", "Ti", "Pt"], "cell": [[9.2738, 0.0, 0.0], [0.0, 10.582654, 0.0], [2.086605, -4.938572, 19.524311]], "positions": [[8.202813, 0.05559, 15.05564], [10.326082, 6.590511, 14.939108], [7.777602, 2.960955, 15.76699], [10.309313, -1.313875, 15.512601], [8.0562, 5.663792, 16.390878], [10.220027, 1.360855, 16.383734], [7.975711, -2.040389, 17.145251], [10.171533, 4.097656, 17.293562], [7.95831, 0.813733, 17.937293], [10.275327, -3.627347, 17.746818], [7.827656, 3.652236, 18.611268], [10.217556, -0.819115, 18.402294], [7.956168, -4.098982, 19.287005], [10.266944, 2.053629, 19.15875], [1.172239, 3.641009, 0.465453], [3.483898, 9.821985, 0.316149], [1.198827, 6.545617, 1.216452], [3.57185, 2.061795, 0.978898], [1.120902, 9.391333, 1.959142], [3.494968, 4.917542, 1.539162], [1.295726, 1.611169, 2.661631], [3.445722, 7.743781, 2.348097], [1.157505, 4.477954, 3.124005], [3.405391, 0.034988, 3.141268], [1.0508, 7.233066, 4.066611], [3.79167, 2.831487, 3.687014], [0.910469, -0.442525, 4.639189], [3.143622, 5.68525, 4.358246], [10.35208, 3.885787, 14.86775], [3.152197, -2.577145, 14.454261], [8.729342, 5.425335, 13.386266], [1.836443, 0.902626, 13.706998], [9.452902, -2.387511, 12.788621], [2.181855, 3.661972, 12.620931], [9.059102, 0.282027, 11.989385], [2.039812, 6.422241, 12.197377], [9.094862, 3.323715, 11.178707], [2.303092, -1.265986, 11.786257], [9.098624, 6.044955, 10.47721], [2.120161, 1.599415, 10.893576], [9.178098, -1.733805, 10.047266], [2.231322, 4.383541, 10.01011], [9.107361, 1.212537, 9.267723], [2.13526, 7.313294, 9.442997], [9.207541, 4.016959, 8.405712], [2.213952, -0.449693, 8.986103], [9.009491, 6.906159, 7.759606], [2.22407, 2.325179, 8.071537], [9.194985, -0.822602, 7.368809], [2.277358, 5.29357, 7.294527], [9.253505, 1.912714, 6.360442], [1.894224, 8.09877, 6.760725], [9.443303, 4.881525, 5.781166], [2.544936, 0.351766, 6.101368], [8.160527, 8.350825, 5.105538], [2.159074, 3.036186, 5.392725], [3.622731, 0.064072, 15.151314], [5.819972, 6.074262, 14.88745], [3.156137, 2.746501, 16.153765], [5.654263, -1.565161, 15.574104], [3.293008, 5.64371, 16.479079], [5.653039, 1.237151, 16.373838], [3.27614, -2.082674, 17.203687], [5.530852, 4.11562, 16.897488], [3.294624, 0.702711, 18.005242], [5.664791, -3.695415, 17.62987], [3.302155, 3.681669, 18.725316], [5.609336, -0.898345, 18.372443], [3.327074, -4.104437, 19.315794], [5.590386, 2.019846, 19.066888], [5.833714, 3.660044, 0.43367], [8.085049, 9.812282, 0.397232], [5.81814, 6.568528, 1.162459], [8.200379, 2.05775, 1.023021], [5.742251, 9.372636, 1.946631], [8.11934, 4.937263, 1.579696], [5.920169, 1.603927, 2.640605], [8.088462, 7.745603, 2.403552], [5.786841, 4.476944, 3.117523], [8.027094, 0.037613, 3.183848], [5.681394, 7.221263, 4.024714], [8.413614, 2.83788, 3.68892], [5.532746, -0.436863, 4.646891], [7.766753, 5.680733, 4.390824], [4.506237, 2.627422, 14.098221], [7.714995, -2.636019, 14.413157], [3.916925, 5.29456, 13.61822], [6.416807, 0.718624, 13.71458], [4.796094, -2.451521, 12.805835], [6.613384, 3.805289, 13.101311], [4.371761, 0.406531, 12.138681], [6.739929, 6.4412, 12.086558], [4.538659, 3.25745, 11.289414], [6.900507, -1.292166, 11.715324], [4.396457, 6.009479, 10.638704], [6.780575, 1.604744, 11.001782], [4.535603, -1.683928, 10.109867], [6.83583, 4.457647, 10.072662], [4.493451, 1.209405, 9.333389], [6.707496, 7.295166, 9.426139], [4.578939, 4.016812, 8.449851], [6.856136, -0.43994, 8.988622], [4.37352, 6.875814, 7.811109], [6.850139, 2.346917, 8.142912], [4.544861, -0.83741, 7.404329], [6.914182, 5.28331, 7.303553], [4.625826, 1.900496, 6.402027], [6.499633, 8.091227, 6.755604], [4.794534, 4.872135, 5.796293], [7.163321, 0.361759, 6.130876], [3.546044, 8.350785, 5.08674], [6.77902, 3.036836, 5.408936], [8.817113, 2.326529, 13.520681]]}}, {"cell": "clean (10-11) twin boundary", "k_mesh": [4, 6, 1], "energy_eV": -210366.14538684112, "stress_GPa": [[1.9174, 0.0083, -0.1148], [0.0083, -0.379, 0.297], [-0.1148, 0.297, -0.4918]], "total_site_moment_bohr_magnetons": 0.0, "start_made_by": "relaxation in the learned potential PET-MAD", "start_angstrom": {"symbols": ["Ti", "Ti", "Ti", "Ti", "Ti", "Ti", "Ti", "Ti", "Ti", "Ti", "Ti", "Ti", "Ti", "Ti", "Ti", "Ti", "Ti", "Ti", "Ti", "Ti", "Ti", "Ti", "Ti", "Ti", "Ti", "Ti", "Ti", "Ti", "Ti", "Ti", "Ti", "Ti", "Ti", "Ti", "Ti", "Ti", "Ti", "Ti", "Ti", "Ti", "Ti", "Ti", "Ti", "Ti", "Ti", "Ti", "Ti", "Ti", "Ti", "Ti", "Ti", "Ti", "Ti", "Ti", "Ti", "Ti", "Ti", "Ti", "Ti", "Ti", "Ti", "Ti", "Ti", "Ti", "Ti", "Ti", "Ti", "Ti", "Ti", "Ti", "Ti", "Ti", "Ti", "Ti", "Ti", "Ti", "Ti", "Ti", "Ti", "Ti", "Ti", "Ti", "Ti", "Ti"], "cell": [[8.8053, -0.0, 0.0], [-1.46755, 5.287906, 0.0], [-0.073378, 0.969449, 31.313173]], "positions": [[3.486124, 5.436102, 23.640529], [3.490704, 1.723911, 25.576501], [2.013436, 4.234139, 25.853377], [0.542851, 2.951038, 27.968863], [3.483304, 5.728514, 27.950425], [2.016021, 4.259084, 30.094539], [0.551189, 1.717879, 30.318815], [3.560421, 4.540173, 1.024664], [2.095589, 1.998968, 1.24894], [0.628306, 0.529538, 3.393053], [3.568759, 3.307015, 3.374616], [2.098174, 2.023913, 5.490102], [3.556006, 4.534141, 5.766978], [0.625486, 0.82195, 7.702949], [2.029194, 2.969499, 23.308551], [0.556047, 1.35005, 21.420337], [3.504996, 4.187497, 21.060325], [2.030999, 2.549173, 19.199311], [2.048123, 5.394744, 18.825165], [3.50841, 3.748591, 16.974285], [2.059592, 1.309107, 16.595718], [2.052018, 4.948945, 14.74776], [0.6032, 2.509461, 14.369194], [2.063487, 0.863308, 12.518314], [2.080611, 3.708879, 12.144168], [0.606614, 2.070555, 10.283154], [3.555563, 4.908002, 9.923141], [2.082416, 3.288553, 8.034928], [6.421224, 5.436102, 23.640529], [6.425804, 1.723911, 25.576501], [4.948536, 4.234139, 25.853377], [3.477951, 2.951038, 27.968863], [6.418404, 5.728514, 27.950425], [4.951121, 4.259084, 30.094539], [3.486289, 1.717879, 30.318815], [6.495521, 4.540173, 1.024664], [5.030689, 1.998968, 1.24894], [3.563406, 0.529538, 3.393053], [6.503859, 3.307015, 3.374616], [5.033274, 2.023913, 5.490102], [6.491106, 4.534141, 5.766978], [3.560586, 0.82195, 7.702949], [4.964294, 2.969499, 23.308551], [3.491147, 1.35005, 21.420337], [6.440096, 4.187497, 21.060325], [4.966099, 2.549173, 19.199311], [4.983223, 5.394744, 18.825165], [6.44351, 3.748591, 16.974285], [4.994692, 1.309107, 16.595718], [4.987118, 4.948945, 14.74776], [3.5383, 2.509461, 14.369194], [4.998587, 0.863308, 12.518314], [5.015711, 3.708879, 12.144168], [3.541714, 2.070555, 10.283154], [6.490663, 4.908002, 9.923141], [5.017516, 3.288553, 8.034928], [0.551024, 5.436102, 23.640529], [0.555604, 1.723911, 25.576501], [-0.921664, 4.234139, 25.853377], [6.413051, 2.951038, 27.968863], [0.548204, 5.728514, 27.950425], [-0.919079, 4.259084, 30.094539], [6.421389, 1.717879, 30.318815], [0.625321, 4.540173, 1.024664], [7.965789, 1.998968, 1.24894], [6.498506, 0.529538, 3.393053], [0.633659, 3.307015, 3.374616], [7.968374, 2.023913, 5.490102], [0.620906, 4.534141, 5.766978], [6.495686, 0.82195, 7.702949], [7.899394, 2.969499, 23.308551], [6.426247, 1.35005, 21.420337], [0.569896, 4.187497, 21.060325], [7.901199, 2.549173, 19.199311], [-0.886977, 5.394744, 18.825165], [0.57331, 3.748591, 16.974285], [7.929792, 1.309107, 16.595718], [-0.883082, 4.948945, 14.74776], [6.4734, 2.509461, 14.369194], [7.933687, 0.863308, 12.518314], [-0.854489, 3.708879, 12.144168], [6.476814, 2.070555, 10.283154], [0.620463, 4.908002, 9.923141], [-0.852684, 3.288553, 8.034928]]}, "relaxed_by_dft_angstrom": {"symbols": ["Ti", "Ti", "Ti", "Ti", "Ti", "Ti", "Ti", "Ti", "Ti", "Ti", "Ti", "Ti", "Ti", "Ti", "Ti", "Ti", "Ti", "Ti", "Ti", "Ti", "Ti", "Ti", "Ti", "Ti", "Ti", "Ti", "Ti", "Ti", "Ti", "Ti", "Ti", "Ti", "Ti", "Ti", "Ti", "Ti", "Ti", "Ti", "Ti", "Ti", "Ti", "Ti", "Ti", "Ti", "Ti", "Ti", "Ti", "Ti", "Ti", "Ti", "Ti", "Ti", "Ti", "Ti", "Ti", "Ti", "Ti", "Ti", "Ti", "Ti", "Ti", "Ti", "Ti", "Ti", "Ti", "Ti", "Ti", "Ti", "Ti", "Ti", "Ti", "Ti", "Ti", "Ti", "Ti", "Ti", "Ti", "Ti", "Ti", "Ti", "Ti", "Ti", "Ti", "Ti"], "cell": [[8.8053, 0.0, 0.0], [-1.46755, 5.287906, 0.0], [-0.073378, 0.969449, 31.313173]], "positions": [[3.495286, 5.414456, 23.63594], [3.494652, 1.707471, 25.536297], [2.023453, 4.215751, 25.852533], [0.554068, 2.956346, 27.962268], [3.489871, 5.748814, 27.931642], [2.02027, 4.261156, 30.074581], [0.552258, 1.728696, 30.354635], [3.559352, 4.529356, 0.988843], [2.09134, 1.996896, 1.268897], [0.621739, 0.509238, 3.411836], [3.557542, 3.301706, 3.381211], [2.088157, 2.042301, 5.490946], [3.552058, 4.550581, 5.807181], [0.616324, 0.843596, 7.707539], [2.031868, 2.946477, 23.2965], [0.565775, 1.336462, 21.414758], [3.506016, 4.17412, 21.056302], [2.039961, 2.541914, 19.194436], [2.046486, 5.387071, 18.822816], [3.515363, 3.746804, 16.9704], [2.055124, 1.305577, 16.597514], [2.056486, 4.952475, 14.745965], [0.596247, 2.511248, 14.373079], [2.065124, 0.870981, 12.520663], [2.071649, 3.716138, 12.149042], [0.605594, 2.083932, 10.287177], [3.545835, 4.92159, 9.92872], [2.079742, 3.311575, 8.046978], [6.430386, 5.414456, 23.63594], [6.429752, 1.707471, 25.536297], [4.958553, 4.215751, 25.852533], [3.489168, 2.956346, 27.962268], [6.424971, 5.748814, 27.931642], [4.95537, 4.261156, 30.074581], [3.487358, 1.728696, 30.354635], [6.494452, 4.529356, 0.988843], [5.02644, 1.996896, 1.268897], [3.556839, 0.509238, 3.411836], [6.492642, 3.301706, 3.381211], [5.023257, 2.042301, 5.490946], [6.487158, 4.550581, 5.807181], [3.551424, 0.843596, 7.707539], [4.966968, 2.946477, 23.2965], [3.500875, 1.336462, 21.414758], [6.441116, 4.17412, 21.056302], [4.975061, 2.541914, 19.194436], [4.981586, 5.387071, 18.822816], [6.450463, 3.746804, 16.9704], [4.990224, 1.305577, 16.597514], [4.991586, 4.952475, 14.745965], [3.531347, 2.511248, 14.373079], [5.000224, 0.870981, 12.520663], [5.006749, 3.716138, 12.149042], [3.540694, 2.083932, 10.287177], [6.480935, 4.92159, 9.92872], [5.014842, 3.311575, 8.046978], [0.560186, 5.414456, 23.63594], [0.559552, 1.707471, 25.536297], [-0.911647, 4.215751, 25.852533], [6.424268, 2.956346, 27.962268], [0.554771, 5.748814, 27.931642], [-0.91483, 4.261156, 30.074581], [6.422458, 1.728696, 30.354635], [0.624252, 4.529356, 0.988843], [7.96154, 1.996896, 1.268897], [6.491939, 0.509238, 3.411836], [0.622442, 3.301706, 3.381211], [7.958357, 2.042301, 5.490946], [0.616958, 4.550581, 5.807181], [6.486524, 0.843596, 7.707539], [7.902068, 2.946477, 23.2965], [6.435975, 1.336462, 21.414758], [0.570916, 4.17412, 21.056302], [7.910161, 2.541914, 19.194436], [-0.888614, 5.387071, 18.822816], [0.580263, 3.746804, 16.9704], [7.925324, 1.305577, 16.597514], [-0.878614, 4.952475, 14.745965], [6.466447, 2.511248, 14.373079], [7.935324, 0.870981, 12.520663], [-0.863451, 3.716138, 12.149042], [6.475794, 2.083932, 10.287177], [0.610735, 4.92159, 9.92872], [-0.855358, 3.311575, 8.046978]]}}, {"cell": "(10-11) twin boundary with one Pt", "site": "in place of one Ti, 0.3 Å from site 2, with like sites only 2.94 Å apart, 11 neighbours at 2.62–3.09 Å and the next at 3.87", "energy_from_the_grain_eV": -0.315, "k_mesh": [4, 6, 1], "energy_eV": -220400.65986283822, "stress_GPa": [[1.7229, 0.0739, -0.0721], [0.0739, -0.0378, 0.2784], [-0.0721, 0.2784, 0.0465]], "total_site_moment_bohr_magnetons": 0.0, "start_made_by": "relaxation in the learned potential PET-MAD", "start_angstrom": {"symbols": ["Ti", "Ti", "Ti", "Ti", "Ti", "Ti", "Ti", "Ti", "Ti", "Ti", "Ti", "Ti", "Ti", "Ti", "Ti", "Ti", "Ti", "Ti", "Ti", "Ti", "Ti", "Ti", "Ti", "Ti", "Ti", "Ti", "Ti", "Ti", "Ti", "Ti", "Ti", "Ti", "Ti", "Ti", "Ti", "Ti", "Ti", "Ti", "Ti", "Ti", "Ti", "Ti", "Ti", "Ti", "Ti", "Ti", "Ti", "Ti", "Ti", "Ti", "Ti", "Ti", "Ti", "Ti", "Ti", "Ti", "Ti", "Ti", "Ti", "Ti", "Ti", "Ti", "Ti", "Ti", "Ti", "Ti", "Pt", "Ti", "Ti", "Ti", "Ti", "Ti", "Ti", "Ti", "Ti", "Ti", "Ti", "Ti", "Ti", "Ti", "Ti", "Ti", "Ti", "Ti"], "cell": [[8.8053, 0.0, 0.0], [-1.46755, 5.287906, 0.0], [-0.073378, 0.969449, 31.313173]], "positions": [[3.483663, 5.428384, 23.648798], [3.49364, 1.716936, 25.569197], [2.02079, 4.225204, 25.878078], [0.542065, 2.963781, 28.001045], [3.481903, 5.760003, 27.989543], [1.990796, 4.256291, 30.119607], [0.565796, 1.748109, 30.425352], [3.564128, 4.523238, 0.965164], [2.18961, 1.964073, 1.332168], [0.620591, 0.527188, 3.41263], [3.703547, 3.253096, 3.391063], [2.189127, 2.011656, 5.444477], [3.549286, 4.541863, 5.84774], [0.633036, 0.853042, 7.661817], [2.020826, 2.957349, 23.31737], [0.556226, 1.349886, 21.42426], [3.494271, 4.185566, 21.067492], [2.028134, 2.555778, 19.196609], [2.032045, 5.398153, 18.82811], [3.502349, 3.75986, 16.965979], [2.039782, 1.315873, 16.595029], [2.042686, 4.964131, 14.735029], [0.578584, 2.521227, 14.365524], [2.048058, 0.881716, 12.508816], [2.055139, 3.724476, 12.132924], [0.586544, 2.089295, 10.262914], [3.528385, 4.928762, 9.890074], [2.038509, 3.311649, 8.011002], [6.422373, 5.42747, 23.651445], [6.417412, 1.719467, 25.554341], [4.946335, 4.23393, 25.877877], [3.473903, 2.967055, 27.99557], [6.417109, 5.759813, 27.975388], [4.942232, 4.239309, 30.107802], [3.445101, 1.731443, 30.417857], [6.472523, 4.509042, 0.989693], [5.08548, 2.000837, 1.376541], [3.583874, 0.41121, 3.425193], [6.829422, 3.272559, 3.390099], [5.087952, 2.044521, 5.406287], [6.469168, 4.522858, 5.827402], [3.515081, 0.845529, 7.663511], [4.954709, 2.958315, 23.317676], [3.489901, 1.350597, 21.423931], [6.428111, 4.186204, 21.068038], [4.963694, 2.555382, 19.196089], [4.96812, 5.398361, 18.828721], [6.436629, 3.758989, 16.964278], [4.97489, 1.316066, 16.595482], [4.975843, 4.963717, 14.731989], [3.516072, 2.520736, 14.36436], [4.980387, 0.87999, 12.497124], [4.986712, 3.727177, 12.128045], [3.519307, 2.090835, 10.260725], [6.463048, 4.927818, 9.898631], [4.987258, 3.296308, 8.023711], [0.550809, 5.428866, 23.659145], [0.545194, 1.718055, 25.56867], [-0.924602, 4.227795, 25.875144], [6.414196, 2.968026, 27.97473], [0.550751, 5.756919, 27.948403], [-0.910548, 4.278842, 30.105339], [6.438167, 1.741057, 30.38129], [0.543406, 4.506483, 1.091659], [7.961603, 1.970915, 1.286038], [6.557102, 0.3845, 3.434318], [0.951688, 3.220297, 3.402042], [7.975776, 2.015567, 5.484294], [0.530789, 4.54269, 5.72293], [6.495391, 0.857096, 7.685209], [7.89402, 2.958096, 23.314909], [6.425017, 1.351277, 21.425043], [0.559662, 4.185705, 21.071679], [7.898786, 2.555374, 19.197637], [-0.902123, 5.398247, 18.827801], [0.567111, 3.759248, 16.9663], [7.908973, 1.315945, 16.595458], [-0.894744, 4.963426, 14.735671], [6.448746, 2.520184, 14.360275], [7.921522, 0.879782, 12.501949], [-0.879156, 3.724257, 12.132699], [6.458588, 2.088905, 10.272743], [0.598, 4.928187, 9.918422], [-0.861796, 3.326004, 8.022545]]}, "relaxed_by_dft_angstrom": {"symbols": ["Ti", "Ti", "Ti", "Ti", "Ti", "Ti", "Ti", "Ti", "Ti", "Ti", "Ti", "Ti", "Ti", "Ti", "Ti", "Ti", "Ti", "Ti", "Ti", "Ti", "Ti", "Ti", "Ti", "Ti", "Ti", "Ti", "Ti", "Ti", "Ti", "Ti", "Ti", "Ti", "Ti", "Ti", "Ti", "Ti", "Ti", "Ti", "Ti", "Ti", "Ti", "Ti", "Ti", "Ti", "Ti", "Ti", "Ti", "Ti", "Ti", "Ti", "Ti", "Ti", "Ti", "Ti", "Ti", "Ti", "Ti", "Ti", "Ti", "Ti", "Ti", "Ti", "Ti", "Ti", "Ti", "Ti", "Pt", "Ti", "Ti", "Ti", "Ti", "Ti", "Ti", "Ti", "Ti", "Ti", "Ti", "Ti", "Ti", "Ti", "Ti", "Ti", "Ti", "Ti"], "cell": [[8.8053, 0.0, 0.0], [-1.46755, 5.287906, 0.0], [-0.073378, 0.969449, 31.313173]], "positions": [[3.514602, 5.406502, 23.646716], [3.521885, 1.698182, 25.558516], [2.053309, 4.205109, 25.88109], [0.581973, 2.938014, 28.013914], [3.511081, 5.739885, 27.993527], [2.020576, 4.253415, 30.111435], [0.563305, 1.748473, 30.443926], [3.603131, 4.521733, 0.952466], [2.133592, 1.97634, 1.358616], [0.631747, 0.569089, 3.410519], [3.484885, 3.278396, 3.379987], [2.115176, 2.03171, 5.403447], [3.567714, 4.565704, 5.851426], [0.614164, 0.89127, 7.630917], [2.048864, 2.936366, 23.318482], [0.585855, 1.332212, 21.423373], [3.521352, 4.169978, 21.065633], [2.054258, 2.545143, 19.19686], [2.057481, 5.389696, 18.833912], [3.522847, 3.757367, 16.968823], [2.062042, 1.313539, 16.595915], [2.064907, 4.970425, 14.733884], [0.595794, 2.527911, 14.375976], [2.062826, 0.897679, 12.514575], [2.057881, 3.734479, 12.132402], [0.597699, 2.101799, 10.248275], [3.538132, 4.948517, 9.887027], [2.051109, 3.33693, 8.023225], [6.456552, 5.409084, 23.656937], [6.444258, 1.699363, 25.552514], [4.976318, 4.209721, 25.876655], [3.511308, 2.94398, 27.98487], [6.43617, 5.743875, 27.960039], [4.992359, 4.220166, 30.113527], [3.464206, 1.722224, 30.38474], [6.471422, 4.523086, 0.99316], [5.014323, 1.976706, 1.342444], [3.532252, 0.406891, 3.42172], [6.56068, 3.289515, 3.390834], [5.002921, 2.045278, 5.426814], [6.443467, 4.563098, 5.832104], [3.495336, 0.858764, 7.67677], [4.986868, 2.940998, 23.316236], [3.51978, 1.334507, 21.428061], [6.456158, 4.169931, 21.071979], [4.992578, 2.545121, 19.198928], [4.995245, 5.388004, 18.828804], [6.462342, 3.75588, 16.962943], [4.994259, 1.315004, 16.600647], [4.997453, 4.971107, 14.74221], [3.536862, 2.528324, 14.36705], [4.99192, 0.889943, 12.498597], [4.99955, 3.739949, 12.145234], [3.537405, 2.115429, 10.269304], [6.455627, 4.941915, 9.907337], [5.010759, 3.299883, 8.022229], [0.578382, 5.406999, 23.661165], [0.579302, 1.703854, 25.569557], [-0.892158, 4.208657, 25.879506], [6.449346, 2.951852, 27.977033], [0.579553, 5.738356, 27.949269], [-0.88295, 4.277444, 30.091606], [6.454077, 1.715726, 30.348796], [0.676561, 4.522716, 1.078894], [7.869771, 1.978375, 1.247557], [6.463026, 0.441425, 3.413405], [0.399118, 3.181644, 3.376412], [7.843053, 2.044465, 5.524782], [0.624499, 4.546008, 5.725129], [6.494318, 0.862022, 7.727054], [7.923266, 2.937845, 23.315292], [6.45388, 1.333212, 21.42624], [0.589346, 4.169643, 21.072568], [7.924421, 2.545559, 19.200492], [-0.878597, 5.388266, 18.830305], [0.593091, 3.757938, 16.970848], [7.934025, 1.314805, 16.599987], [-0.876139, 4.967229, 14.735641], [6.464561, 2.524641, 14.357979], [7.946006, 0.894099, 12.505864], [-0.857516, 3.73728, 12.131858], [6.469632, 2.109791, 10.291079], [0.608354, 4.950188, 9.925795], [-0.852299, 3.360219, 8.046291]]}}, {"cell": "(10-11) twin boundary with one Pt", "site": "in place of one Ti, 0.0 Å from site 8, with like sites only 2.87 Å apart, 12 neighbours at 2.75–2.99 Å and the next at 4.15", "energy_from_the_grain_eV": -0.074, "k_mesh": [4, 6, 1], "energy_eV": -220400.42139271737, "stress_GPa": [[2.2573, 0.0047, -0.0334], [0.0047, -0.011, 0.279], [-0.0334, 0.279, -0.0527]], "total_site_moment_bohr_magnetons": 0.0, "start_made_by": "relaxation in the learned potential PET-MAD", "start_angstrom": {"symbols": ["Ti", "Ti", "Ti", "Ti", "Ti", "Ti", "Ti", "Ti", "Ti", "Ti", "Ti", "Ti", "Ti", "Ti", "Ti", "Ti", "Ti", "Ti", "Ti", "Ti", "Ti", "Ti", "Ti", "Ti", "Ti", "Ti", "Ti", "Ti", "Ti", "Ti", "Ti", "Ti", "Ti", "Ti", "Ti", "Ti", "Ti", "Ti", "Ti", "Ti", "Ti", "Ti", "Ti", "Ti", "Ti", "Pt", "Ti", "Ti", "Ti", "Ti", "Ti", "Ti", "Ti", "Ti", "Ti", "Ti", "Ti", "Ti", "Ti", "Ti", "Ti", "Ti", "Ti", "Ti", "Ti", "Ti", "Ti", "Ti", "Ti", "Ti", "Ti", "Ti", "Ti", "Ti", "Ti", "Ti", "Ti", "Ti", "Ti", "Ti", "Ti", "Ti", "Ti", "Ti"], "cell": [[8.8053, 0.0, 0.0], [-1.46755, 5.287906, 0.0], [-0.073378, 0.969449, 31.313173]], "positions": [[3.473713, 5.413032, 23.590463], [3.46038, 1.70834, 25.504079], [1.996148, 4.218037, 25.827671], [0.523589, 2.9643, 27.941227], [3.466054, 5.753611, 27.917583], [2.000934, 4.260389, 30.066867], [0.538696, 1.730745, 30.344863], [3.548619, 4.524006, 0.987585], [2.084506, 1.99343, 1.267827], [0.62301, 0.502672, 3.419745], [3.551592, 3.294494, 3.388256], [2.091283, 2.033981, 5.507353], [3.559819, 4.543015, 5.818804], [0.627016, 0.834769, 7.731012], [1.996282, 2.970277, 23.246308], [0.538291, 1.377592, 21.370697], [3.564202, 4.098219, 20.997554], [1.980943, 2.625054, 19.159324], [2.137366, 5.564732, 18.834341], [3.508436, 3.747682, 17.086605], [2.076339, 1.312588, 16.576036], [2.128291, 4.946636, 14.792924], [0.631267, 2.525468, 14.390767], [2.107771, 0.861549, 12.566128], [2.106363, 3.707186, 12.183564], [0.6348, 2.074654, 10.317667], [3.566729, 4.910895, 9.958568], [2.095838, 3.30327, 8.067427], [6.386871, 5.431219, 23.601596], [6.398311, 1.706923, 25.534852], [4.929794, 4.21762, 25.850129], [3.457105, 2.958545, 27.945033], [6.407115, 5.753004, 27.921607], [4.936151, 4.260367, 30.064861], [3.472309, 1.72953, 30.349378], [6.485647, 4.524538, 0.988236], [5.02003, 1.993503, 1.269103], [3.557503, 0.502365, 3.418164], [6.487741, 3.294863, 3.389816], [5.02595, 2.033641, 5.50429], [6.49541, 4.543001, 5.821264], [3.561858, 0.834578, 7.729998], [4.946548, 2.943462, 23.32603], [3.503547, 1.301991, 21.459143], [6.419902, 4.236991, 21.04257], [5.010431, 2.55201, 19.197484], [5.012174, 5.324996, 18.838597], [6.522753, 3.736637, 17.00734], [5.069818, 1.282023, 16.66863], [5.024241, 4.925022, 14.813123], [3.586131, 2.499724, 14.433617], [5.03499, 0.86254, 12.552074], [5.034946, 3.707131, 12.196129], [3.570195, 2.075984, 10.313725], [6.493382, 4.912641, 9.955033], [5.030553, 3.304461, 8.061826], [0.502039, 5.431294, 23.60367], [0.524016, 1.720513, 25.510257], [-0.948869, 4.222381, 25.817202], [6.402846, 2.964721, 27.953692], [0.529395, 5.752287, 27.912755], [-0.932058, 4.261545, 30.072053], [6.408004, 1.730162, 30.353965], [0.61379, 4.524822, 0.98903], [7.956366, 1.993489, 1.2707], [6.493063, 0.501997, 3.418456], [0.617766, 3.29474, 3.390503], [7.961289, 2.034254, 5.506941], [0.625254, 4.54268, 5.821201], [6.495755, 0.8354, 7.728778], [7.855286, 2.956866, 23.246736], [6.313353, 1.32041, 21.345007], [0.557235, 4.215094, 21.007698], [7.837483, 2.565809, 19.161349], [-0.831953, 5.436776, 18.81729], [0.611566, 3.76335, 17.025153], [7.993219, 1.29393, 16.600757], [-0.853489, 4.94225, 14.759739], [6.502232, 2.482544, 14.416113], [7.970747, 0.86266, 12.55087], [-0.840786, 3.709412, 12.170759], [6.497871, 2.076742, 10.312057], [0.631, 4.914049, 9.960007], [-0.837619, 3.303713, 8.070339]]}, "relaxed_by_dft_angstrom": {"symbols": ["Ti", "Ti", "Ti", "Ti", "Ti", "Ti", "Ti", "Ti", "Ti", "Ti", "Ti", "Ti", "Ti", "Ti", "Ti", "Ti", "Ti", "Ti", "Ti", "Ti", "Ti", "Ti", "Ti", "Ti", "Ti", "Ti", "Ti", "Ti", "Ti", "Ti", "Ti", "Ti", "Ti", "Ti", "Ti", "Ti", "Ti", "Ti", "Ti", "Ti", "Ti", "Ti", "Ti", "Ti", "Ti", "Pt", "Ti", "Ti", "Ti", "Ti", "Ti", "Ti", "Ti", "Ti", "Ti", "Ti", "Ti", "Ti", "Ti", "Ti", "Ti", "Ti", "Ti", "Ti", "Ti", "Ti", "Ti", "Ti", "Ti", "Ti", "Ti", "Ti", "Ti", "Ti", "Ti", "Ti", "Ti", "Ti", "Ti", "Ti", "Ti", "Ti", "Ti", "Ti"], "cell": [[8.8053, 0.0, 0.0], [-1.46755, 5.287906, 0.0], [-0.073378, 0.969449, 31.313173]], "positions": [[3.480386, 5.403232, 23.613505], [3.477049, 1.684338, 25.537372], [2.013574, 4.194973, 25.831917], [0.530723, 2.950251, 27.952974], [3.466003, 5.742649, 27.917642], [2.000719, 4.258108, 30.074449], [0.540101, 1.725792, 30.349177], [3.546997, 4.52735, 0.993001], [2.080539, 1.99801, 1.270704], [0.618554, 0.510663, 3.424634], [3.552991, 3.302348, 3.390237], [2.089597, 2.043048, 5.505569], [3.560498, 4.550249, 5.821942], [0.62507, 0.841577, 7.726572], [2.02627, 2.953411, 23.26227], [0.576553, 1.377147, 21.373836], [3.598361, 4.072523, 21.048617], [2.015842, 2.663392, 19.156833], [2.07107, 5.552917, 18.779704], [3.480027, 3.777557, 17.059459], [2.040096, 1.315024, 16.573379], [2.105157, 4.96249, 14.795193], [0.627414, 2.533832, 14.377275], [2.091057, 0.858751, 12.560484], [2.101371, 3.710003, 12.180004], [0.628273, 2.082427, 10.312768], [3.563262, 4.915712, 9.950727], [2.093758, 3.308784, 8.06669], [6.411994, 5.400723, 23.592993], [6.420826, 1.688065, 25.533085], [4.939569, 4.203634, 25.861141], [3.466263, 2.95231, 27.960423], [6.409587, 5.737797, 27.926916], [4.936307, 4.259324, 30.072949], [3.471726, 1.727448, 30.356468], [6.482558, 4.525885, 0.990589], [5.017423, 1.996573, 1.271414], [3.55245, 0.51059, 3.421864], [6.489149, 3.302014, 3.389462], [5.023212, 2.043011, 5.50278], [6.494962, 4.54984, 5.822268], [3.561748, 0.841238, 7.726495], [4.945123, 2.932604, 23.345407], [3.539841, 1.262267, 21.434846], [6.456287, 4.248129, 21.008103], [5.005874, 2.555406, 19.190544], [4.940539, 5.351953, 18.857326], [6.517549, 3.75675, 17.021562], [5.065867, 1.306981, 16.634937], [5.003862, 4.915797, 14.805653], [3.55766, 2.505913, 14.404117], [5.022257, 0.86676, 12.544702], [5.032518, 3.716202, 12.180928], [3.566841, 2.080378, 10.311324], [6.494823, 4.92064, 9.950931], [5.029969, 3.312236, 8.060727], [0.521835, 5.417061, 23.62573], [0.53098, 1.710546, 25.512701], [-0.946819, 4.213538, 25.821849], [6.411375, 2.948566, 27.957356], [0.534901, 5.741259, 27.906748], [-0.928328, 4.255654, 30.076954], [6.407508, 1.729347, 30.356109], [0.610026, 4.529062, 0.995036], [7.954387, 1.995071, 1.273075], [6.488829, 0.509979, 3.422452], [0.618511, 3.3014, 3.390564], [7.959294, 2.043976, 5.506257], [0.62595, 4.550426, 5.822347], [6.494915, 0.845255, 7.725409], [7.890067, 2.935222, 23.267639], [6.350835, 1.308104, 21.382369], [0.536816, 4.192091, 21.045058], [7.872326, 2.556799, 19.143908], [-0.820589, 5.446588, 18.829167], [0.586527, 3.768298, 16.998014], [7.969272, 1.295324, 16.560438], [-0.861312, 4.947728, 14.747477], [6.494085, 2.484351, 14.405339], [7.962674, 0.866613, 12.552741], [-0.851008, 3.711002, 12.163246], [6.490307, 2.079609, 10.309698], [0.631129, 4.923212, 9.952676], [-0.838106, 3.310716, 8.070724]]}}, {"cell": "(10-11) twin boundary with one Pt", "site": "in place of one Ti, 0.0 Å from site 8, with like sites only 2.88 Å apart, 12 neighbours at 2.71–3.02 Å and the next at 4.14", "energy_from_the_grain_eV": -0.052, "k_mesh": [4, 6, 1], "energy_eV": -220400.40066383677, "stress_GPa": [[2.2143, -0.0482, 0.0409], [-0.0482, -0.0108, 0.3535], [0.0409, 0.3535, -0.1013]], "total_site_moment_bohr_magnetons": 0.0, "start_made_by": "relaxation in the learned potential PET-MAD", "start_angstrom": {"symbols": ["Ti", "Ti", "Ti", "Ti", "Ti", "Ti", "Ti", "Ti", "Ti", "Ti", "Ti", "Ti", "Ti", "Ti", "Ti", "Ti", "Ti", "Ti", "Ti", "Ti", "Ti", "Ti", "Ti", "Ti", "Ti", "Ti", "Ti", "Ti", "Ti", "Ti", "Ti", "Ti", "Ti", "Ti", "Ti", "Ti", "Ti", "Ti", "Ti", "Ti", "Ti", "Ti", "Ti", "Ti", "Ti", "Ti", "Ti", "Ti", "Ti", "Ti", "Ti", "Ti", "Ti", "Ti", "Ti", "Ti", "Ti", "Ti", "Ti", "Ti", "Ti", "Ti", "Ti", "Ti", "Ti", "Ti", "Ti", "Ti", "Ti", "Ti", "Pt", "Ti", "Ti", "Ti", "Ti", "Ti", "Ti", "Ti", "Ti", "Ti", "Ti", "Ti", "Ti", "Ti"], "cell": [[8.8053, 0.0, 0.0], [-1.46755, 5.287906, 0.0], [-0.073378, 0.969449, 31.313173]], "positions": [[3.477074, 5.355659, 23.654801], [3.471313, 1.738901, 25.43489], [1.999045, 4.246471, 25.898805], [0.482204, 2.961083, 27.919675], [3.476154, 5.74373, 27.94542], [1.976536, 4.249029, 30.031148], [0.518243, 1.726641, 30.327994], [3.532601, 4.519632, 0.968309], [2.063222, 1.991806, 1.250074], [0.608339, 0.503239, 3.407975], [3.534074, 3.295895, 3.37215], [2.076313, 2.036974, 5.490807], [3.543347, 4.54662, 5.802599], [0.611273, 0.840987, 7.712404], [2.06375, 2.885529, 23.358122], [0.548688, 1.4147, 21.458623], [3.550905, 4.140395, 21.110322], [2.0947, 2.531232, 19.246291], [2.128956, 5.382502, 18.884041], [3.566041, 3.744891, 17.001754], [2.094294, 1.312225, 16.63341], [2.097662, 4.956773, 14.770578], [0.626518, 2.515194, 14.400923], [2.092065, 0.874386, 12.535558], [2.085357, 3.716164, 12.16934], [0.619047, 2.084244, 10.29545], [3.547258, 4.920486, 9.938363], [2.080966, 3.310219, 8.048792], [6.370724, 5.6584, 23.631428], [6.324486, 1.688455, 25.584536], [4.905122, 4.215334, 25.87806], [3.441312, 2.916223, 27.938658], [6.410322, 5.765145, 27.878268], [4.926171, 4.259578, 30.047475], [3.450857, 1.724756, 30.3551], [6.468382, 4.522612, 0.981137], [5.005787, 1.990443, 1.257851], [3.540892, 0.503543, 3.401083], [6.470095, 3.29564, 3.378662], [5.008768, 2.037804, 5.489651], [6.479656, 4.545362, 5.808417], [3.545975, 0.840527, 7.712748], [5.144686, 2.930638, 23.372804], [3.532509, 1.317755, 21.498913], [6.58017, 4.213548, 21.155561], [5.040998, 2.552652, 19.241038], [5.042467, 5.379868, 18.857676], [6.498791, 3.75504, 16.972723], [5.034167, 1.305795, 16.638277], [5.026514, 4.958282, 14.762294], [3.560525, 2.511113, 14.402354], [5.023564, 0.873733, 12.530777], [5.017759, 3.716383, 12.163523], [3.552143, 2.085824, 10.293645], [6.483029, 4.921258, 9.939571], [5.015451, 3.310062, 8.049754], [0.492122, 5.301577, 23.631248], [0.605564, 1.699791, 25.480848], [-1.017893, 4.16854, 25.710249], [6.397007, 2.990547, 27.952903], [0.460837, 5.740756, 27.895672], [-0.951938, 4.258972, 30.07829], [6.396266, 1.730743, 30.348449], [0.59451, 4.523789, 0.978742], [7.94075, 1.991722, 1.267821], [6.474391, 0.501262, 3.406689], [0.603063, 3.296606, 3.376694], [7.94503, 2.036899, 5.490371], [0.609704, 4.546006, 5.806229], [6.480582, 0.841629, 7.712342], [7.893326, 3.029025, 23.274062], [6.454378, 1.287303, 21.392435], [0.59815, 4.221196, 21.013117], [7.945335, 2.554369, 19.171934], [-0.855958, 5.393361, 18.873653], [0.637703, 3.761852, 17.011246], [7.968133, 1.312409, 16.605088], [-0.833707, 4.956013, 14.764587], [6.486457, 2.512727, 14.385661], [7.963287, 0.873401, 12.537122], [-0.848653, 3.717307, 12.163541], [6.487983, 2.084887, 10.29661], [0.614668, 4.920298, 9.940524], [-0.853895, 3.309487, 8.051248]]}, "relaxed_by_dft_angstrom": {"symbols": ["Ti", "Ti", "Ti", "Ti", "Ti", "Ti", "Ti", "Ti", "Ti", "Ti", "Ti", "Ti", "Ti", "Ti", "Ti", "Ti", "Ti", "Ti", "Ti", "Ti", "Ti", "Ti", "Ti", "Ti", "Ti", "Ti", "Ti", "Ti", "Ti", "Ti", "Ti", "Ti", "Ti", "Ti", "Ti", "Ti", "Ti", "Ti", "Ti", "Ti", "Ti", "Ti", "Ti", "Ti", "Ti", "Ti", "Ti", "Ti", "Ti", "Ti", "Ti", "Ti", "Ti", "Ti", "Ti", "Ti", "Ti", "Ti", "Ti", "Ti", "Ti", "Ti", "Ti", "Ti", "Ti", "Ti", "Ti", "Ti", "Ti", "Ti", "Pt", "Ti", "Ti", "Ti", "Ti", "Ti", "Ti", "Ti", "Ti", "Ti", "Ti", "Ti", "Ti", "Ti"], "cell": [[8.8053, 0.0, 0.0], [-1.46755, 5.287906, 0.0], [-0.073378, 0.969449, 31.313173]], "positions": [[3.415708, 5.340082, 23.625958], [3.506324, 1.658966, 25.520133], [2.064905, 4.184089, 25.877622], [0.507494, 2.942014, 27.947999], [3.463376, 5.729787, 27.949513], [1.97044, 4.265727, 30.048041], [0.534285, 1.720546, 30.33068], [3.5377, 4.523367, 0.970963], [2.060598, 2.005835, 1.253551], [0.607681, 0.520545, 3.416141], [3.53631, 3.31451, 3.371829], [2.075392, 2.059821, 5.490015], [3.545107, 4.569218, 5.804013], [0.610338, 0.864625, 7.709559], [2.098631, 2.774184, 23.343279], [0.477252, 1.451891, 21.413817], [3.518213, 4.115989, 21.108902], [2.067648, 2.522154, 19.250938], [2.110733, 5.374482, 18.84378], [3.568669, 3.747385, 17.00065], [2.076919, 1.330312, 16.632981], [2.082383, 4.972044, 14.773296], [0.624923, 2.522276, 14.390866], [2.091575, 0.894677, 12.528422], [2.0823, 3.737695, 12.169368], [0.61859, 2.104571, 10.298137], [3.547751, 4.945235, 9.937], [2.082931, 3.333563, 8.049241], [6.521183, 5.513419, 23.584593], [6.378973, 1.611445, 25.504362], [4.906442, 4.166688, 25.935319], [3.435699, 2.908298, 27.969195], [6.413746, 5.748601, 27.894406], [4.930931, 4.260599, 30.050351], [3.450922, 1.735777, 30.359643], [6.470693, 4.525332, 0.975561], [5.00809, 1.998426, 1.256363], [3.539225, 0.522045, 3.409568], [6.474058, 3.311548, 3.373927], [5.008638, 2.061866, 5.487281], [6.481266, 4.56687, 5.807467], [3.54566, 0.863398, 7.711966], [5.075593, 2.935049, 23.37762], [3.591984, 1.322268, 21.434529], [6.560352, 4.181558, 21.092287], [5.005008, 2.554747, 19.224901], [5.022136, 5.409463, 18.880778], [6.473247, 3.766895, 16.990281], [5.034575, 1.305173, 16.640293], [5.021064, 4.9772, 14.751326], [3.557982, 2.53039, 14.394285], [5.02292, 0.890454, 12.532018], [5.020283, 3.732873, 12.161532], [3.549413, 2.108755, 10.29492], [6.48283, 4.944278, 9.937976], [5.015531, 3.33287, 8.050622], [0.544787, 5.194344, 23.723703], [0.610848, 1.696163, 25.464619], [-1.064827, 4.190059, 25.789369], [6.394908, 2.942683, 27.935268], [0.497259, 5.712847, 27.85217], [-0.936958, 4.247812, 30.067137], [6.400305, 1.735129, 30.343449], [0.595351, 4.534226, 0.987772], [7.944382, 1.995897, 1.263703], [6.474254, 0.518041, 3.411294], [0.604462, 3.311217, 3.377271], [7.943389, 2.060046, 5.4887], [0.61132, 4.566994, 5.809053], [6.480776, 0.86321, 7.709437], [7.888732, 2.960374, 23.285898], [6.438514, 1.231967, 21.487356], [0.565201, 4.271903, 21.047022], [7.968921, 2.556989, 19.157242], [-0.857445, 5.395671, 18.856201], [0.61625, 3.774866, 16.978441], [7.958734, 1.318957, 16.602038], [-0.839624, 4.964929, 14.762758], [6.481437, 2.531902, 14.393203], [7.952869, 0.894493, 12.53428], [-0.851866, 3.737997, 12.160151], [6.488152, 2.107529, 10.292908], [0.616299, 4.94159, 9.936583], [-0.854586, 3.334138, 8.050887]]}}, {"cell": "clean Σ7(0001) twist boundary", "k_mesh": [5, 5, 1], "energy_eV": -210364.32520815844, "stress_GPa": [[0.4088, 0.0046, 0.0438], [0.0046, 0.4026, -0.0083], [0.0438, -0.0083, -0.0734]], "total_site_moment_bohr_magnetons": 0.0, "start_made_by": "relaxation in the learned potential PET-MAD", "start_angstrom": {"symbols": ["Ti", "Ti", "Ti", "Ti", "Ti", "Ti", "Ti", "Ti", "Ti", "Ti", "Ti", "Ti", "Ti", "Ti", "Ti", "Ti", "Ti", "Ti", "Ti", "Ti", "Ti", "Ti", "Ti", "Ti", "Ti", "Ti", "Ti", "Ti", "Ti", "Ti", "Ti", "Ti", "Ti", "Ti", "Ti", "Ti", "Ti", "Ti", "Ti", "Ti", "Ti", "Ti", "Ti", "Ti", "Ti", "Ti", "Ti", "Ti", "Ti", "Ti", "Ti", "Ti", "Ti", "Ti", "Ti", "Ti", "Ti", "Ti", "Ti", "Ti", "Ti", "Ti", "Ti", "Ti", "Ti", "Ti", "Ti", "Ti", "Ti", "Ti", "Ti", "Ti", "Ti", "Ti", "Ti", "Ti", "Ti", "Ti", "Ti", "Ti", "Ti", "Ti", "Ti", "Ti"], "cell": [[7.33775, 2.541871, 0.0], [1.46755, 7.625613, 0.0], [-0.807153, 4.109358, 27.962689]], "positions": [[0.026623, 4.550749, 22.176398], [5.825414, 6.242931, 24.492771], [1.443164, 7.153359, 22.154396], [-0.039264, 6.23098, 24.472934], [2.839313, 9.519885, 22.172895], [1.373653, 8.772107, 24.494245], [2.772875, 4.527202, 22.146873], [2.87773, 11.276286, 24.491378], [4.385766, 6.988224, 22.151148], [2.867953, 6.221687, 24.470263], [5.801226, 9.612466, 22.259482], [4.328165, 8.735731, 24.47146], [7.204472, 12.22364, 22.175711], [5.783534, 11.327519, 24.471704], [-0.05712, 4.52746, 26.816563], [8.087363, 9.731562, 1.180415], [1.414667, 7.071048, 26.822029], [0.752149, 2.10999, 1.174958], [2.874695, 9.606024, 26.821847], [2.220345, 4.650887, 1.187647], [4.339095, 12.153985, 26.8162], [3.68633, 7.198532, 1.180938], [4.343913, 7.060491, 26.81604], [3.691148, 2.105037, 1.180778], [5.809898, 9.608135, 26.809331], [5.155548, 4.652999, 1.175131], [7.278094, 12.149033, 26.82202], [6.615577, 7.187975, 1.174949], [2.20483, 8.016091, 3.504207], [8.003621, 9.708273, 5.82058], [2.246709, 2.931503, 3.525274], [0.825771, 2.035382, 5.821267], [3.702078, 5.523291, 3.525518], [2.229017, 4.646557, 5.737496], [5.16229, 8.037336, 3.526715], [3.644477, 7.270799, 5.84583], [5.152513, 2.982736, 3.5056], [5.257368, 9.73182, 5.850105], [6.65659, 5.486916, 3.502733], [5.19093, 4.739137, 5.824083], [8.069507, 8.028043, 3.524044], [6.587079, 7.105664, 5.842582], [1.187914, 5.883676, 19.805427], [6.852117, 8.249996, 17.506863], [4.00826, 4.930708, 19.802612], [2.271343, 4.645324, 17.484077], [0.864103, 8.848567, 19.831449], [6.462654, 11.196822, 17.506618], [3.422934, 7.851151, 19.801925], [1.804136, 7.528878, 17.486944], [6.150036, 6.64869, 19.827175], [4.536603, 6.490963, 17.485551], [3.073543, 10.793614, 19.823926], [-0.062819, 2.831692, 17.508059], [5.809677, 9.610839, 19.71884], [4.107738, 9.386911, 17.505388], [1.18703, 5.976793, 15.156475], [6.843214, 8.282229, 12.840503], [3.912207, 4.888755, 15.156302], [2.230226, 4.648986, 12.827987], [8.110665, 11.428146, 15.162122], [6.428339, 11.178031, 12.840684], [3.492051, 7.798444, 15.161759], [1.814521, 7.558761, 12.834696], [6.215722, 6.700261, 15.162282], [4.538192, 6.460579, 12.835219], [1.601905, 3.080992, 15.156294], [-0.080422, 2.830876, 12.834856], [5.800017, 9.610037, 15.168991], [4.118037, 9.370268, 12.840676], [1.178126, 6.009026, 10.490115], [6.842329, 8.375347, 8.191551], [3.922505, 4.872112, 10.49159], [2.220566, 4.648183, 8.278138], [8.093062, 11.42733, 10.488919], [4.9567, 3.465408, 8.173052], [3.493641, 7.768059, 10.511427], [1.880207, 7.610332, 8.169803], [6.226108, 6.730145, 10.510034], [4.607309, 6.407872, 8.195053], [1.567589, 3.0622, 10.49036], [7.16614, 5.410455, 8.165529], [5.7589, 9.613698, 10.512901], [4.021983, 9.328314, 8.194366]]}, "relaxed_by_dft_angstrom": {"symbols": ["Ti", "Ti", "Ti", "Ti", "Ti", "Ti", "Ti", "Ti", "Ti", "Ti", "Ti", "Ti", "Ti", "Ti", "Ti", "Ti", "Ti", "Ti", "Ti", "Ti", "Ti", "Ti", "Ti", "Ti", "Ti", "Ti", "Ti", "Ti", "Ti", "Ti", "Ti", "Ti", "Ti", "Ti", "Ti", "Ti", "Ti", "Ti", "Ti", "Ti", "Ti", "Ti", "Ti", "Ti", "Ti", "Ti", "Ti", "Ti", "Ti", "Ti", "Ti", "Ti", "Ti", "Ti", "Ti", "Ti", "Ti", "Ti", "Ti", "Ti", "Ti", "Ti", "Ti", "Ti", "Ti", "Ti", "Ti", "Ti", "Ti", "Ti", "Ti", "Ti", "Ti", "Ti", "Ti", "Ti", "Ti", "Ti", "Ti", "Ti", "Ti", "Ti", "Ti", "Ti"], "cell": [[7.33775, 2.541871, 0.0], [1.46755, 7.625613, 0.0], [-0.807153, 4.109358, 27.962689]], "positions": [[0.007538, 4.531087, 22.194856], [5.830472, 6.239214, 24.503041], [1.451933, 7.139139, 22.212168], [-0.025719, 6.205534, 24.46635], [2.840224, 9.545436, 22.193443], [1.378052, 8.770845, 24.504069], [2.784829, 4.533236, 22.210653], [2.882158, 11.272352, 24.502992], [4.376082, 6.989799, 22.211891], [2.869798, 6.218972, 24.490351], [5.806058, 9.609981, 22.290383], [4.308313, 8.737464, 24.465899], [7.233891, 12.211301, 22.194242], [5.804477, 11.345759, 24.466899], [-0.050602, 4.526741, 26.825124], [8.080845, 9.732282, 1.171854], [1.408092, 7.073894, 26.839852], [0.749481, 2.105907, 1.159146], [2.868053, 9.599207, 26.83786], [2.221505, 4.652288, 1.194995], [4.342495, 12.149384, 26.834923], [3.684075, 7.195319, 1.170644], [4.346168, 7.063703, 26.826334], [3.687748, 2.109639, 1.162055], [5.808738, 9.606734, 26.801983], [5.16219, 4.659815, 1.159118], [7.280762, 12.153115, 26.837832], [6.622151, 7.185128, 1.157126], [2.199771, 8.019809, 3.493937], [8.022705, 9.727936, 5.802122], [2.225766, 2.913264, 3.530079], [0.796352, 2.047722, 5.802736], [3.72193, 5.521559, 3.531079], [2.224185, 4.649041, 5.706595], [5.160445, 8.040051, 3.506627], [3.654161, 7.269223, 5.785087], [5.148085, 2.986671, 3.493986], [5.245414, 9.725786, 5.786325], [6.652191, 5.488178, 3.492909], [5.190019, 4.713587, 5.803535], [8.055962, 8.053489, 3.530628], [6.578311, 7.119883, 5.78481], [1.196551, 5.907739, 19.784879], [6.871194, 8.244237, 17.512423], [3.976363, 4.930169, 19.78408], [2.26679, 4.645786, 17.474254], [0.855242, 8.858607, 19.767669], [6.449977, 11.221532, 17.511423], [3.433357, 7.825809, 19.783466], [1.798564, 7.526868, 17.47533], [6.159613, 6.646559, 19.766432], [4.530526, 6.489388, 17.475281], [3.060123, 10.783664, 19.766154], [-0.06554, 2.829856, 17.487971], [5.804268, 9.610326, 19.68794], [4.085717, 9.368309, 17.511972], [1.190667, 5.967999, 15.140462], [6.839576, 8.291023, 12.856516], [3.911244, 4.893536, 15.140491], [2.229669, 4.650717, 12.820639], [8.1058, 11.425136, 15.143399], [6.421177, 11.177827, 12.858508], [3.485732, 7.800195, 15.153199], [1.815423, 7.554941, 12.844989], [6.21482, 6.704081, 15.151989], [4.544511, 6.458828, 12.843779], [1.609066, 3.081195, 15.13847], [-0.075557, 2.833887, 12.853579], [5.800575, 9.608305, 15.176339], [4.118999, 9.365486, 12.856487], [1.159049, 6.014785, 10.484555], [6.833692, 8.351283, 8.212099], [3.944527, 4.890713, 10.485006], [2.225975, 4.648697, 8.309038], [8.095783, 11.429166, 10.509007], [4.970121, 3.475358, 8.230824], [3.499718, 7.769634, 10.521697], [1.87063, 7.612464, 8.230546], [6.23168, 6.732154, 10.521648], [4.596886, 6.433213, 8.213512], [1.580266, 3.03749, 10.485555], [7.175001, 5.400415, 8.229309], [5.763454, 9.613237, 10.522724], [4.05388, 9.328853, 8.212898]]}}, {"cell": "Σ7(0001) twist boundary with one Pt", "site": "in place of one Ti, 0.2 Å from site 3, with like sites only 2.95 Å apart, 12 neighbours at 2.61–3.09 Å and the next at 3.98", "energy_from_the_grain_eV": -0.444, "k_mesh": [5, 5, 1], "energy_eV": -220398.97384926822, "stress_GPa": [[0.8338, -0.0646, -0.2736], [-0.0646, 0.8708, 0.0538], [-0.2736, 0.0538, 0.3196]], "total_site_moment_bohr_magnetons": 0.0, "start_made_by": "relaxation in the learned potential PET-MAD", "start_angstrom": {"symbols": ["Ti", "Ti", "Ti", "Ti", "Ti", "Ti", "Ti", "Ti", "Ti", "Ti", "Ti", "Ti", "Ti", "Ti", "Ti", "Ti", "Ti", "Ti", "Ti", "Ti", "Ti", "Ti", "Ti", "Ti", "Ti", "Ti", "Ti", "Ti", "Ti", "Ti", "Ti", "Ti", "Ti", "Ti", "Ti", "Ti", "Ti", "Ti", "Ti", "Ti", "Ti", "Ti", "Ti", "Ti", "Ti", "Ti", "Ti", "Ti", "Pt", "Ti", "Ti", "Ti", "Ti", "Ti", "Ti", "Ti", "Ti", "Ti", "Ti", "Ti", "Ti", "Ti", "Ti", "Ti", "Ti", "Ti", "Ti", "Ti", "Ti", "Ti", "Ti", "Ti", "Ti", "Ti", "Ti", "Ti", "Ti", "Ti", "Ti", "Ti", "Ti", "Ti", "Ti", "Ti"], "cell": [[7.33775, 2.541871, 0.0], [1.46755, 7.625613, 0.0], [-0.807153, 4.109358, 27.962689]], "positions": [[-0.052854, 4.59586, 22.175346], [5.744546, 6.297526, 24.454673], [1.373273, 7.15281, 22.256534], [-0.067876, 6.236585, 24.479751], [2.768435, 9.620809, 22.237768], [1.314321, 8.812098, 24.504919], [2.74469, 4.51159, 22.231362], [2.804489, 11.310525, 24.502093], [4.292837, 7.065091, 22.027617], [2.831408, 6.267826, 24.456113], [5.79682, 9.661301, 22.320828], [4.236696, 8.767038, 24.424758], [7.169708, 12.266691, 22.175557], [5.752407, 11.374002, 24.483211], [-0.106856, 4.544709, 26.827827], [8.039359, 9.753538, 1.168441], [1.3642, 7.102694, 26.842111], [0.711424, 2.127505, 1.160616], [2.828231, 9.626587, 26.840525], [2.179117, 4.678636, 1.194436], [4.290295, 12.187136, 26.831788], [3.647013, 7.219793, 1.168526], [4.297048, 7.096158, 26.798622], [3.650936, 2.135956, 1.158313], [5.75642, 9.633154, 26.803256], [5.125499, 4.679561, 1.155378], [7.231458, 12.187861, 26.828402], [6.582938, 7.206608, 1.159063], [2.172756, 8.031024, 3.496645], [8.010693, 9.739886, 5.817029], [2.198715, 2.925236, 3.532691], [0.783902, 2.048855, 5.807351], [3.692143, 5.53067, 3.530071], [2.199166, 4.655067, 5.710386], [5.1338, 8.051513, 3.509516], [3.641104, 7.262484, 5.789004], [5.12479, 2.998642, 3.491237], [5.228962, 9.734437, 5.778655], [6.626366, 5.502986, 3.499843], [5.167454, 4.718037, 5.800117], [8.024226, 8.067812, 3.535488], [6.553548, 7.120811, 5.807651], [1.278357, 5.898853, 19.791544], [6.98085, 8.240203, 17.505309], [3.944361, 4.900648, 19.808069], [2.304732, 4.550523, 17.476175], [0.821705, 8.88632, 19.771596], [6.507593, 11.177865, 17.541589], [3.364489, 7.956921, 19.788727], [1.909405, 7.487715, 17.505549], [6.236846, 6.664843, 19.729247], [4.560216, 6.478686, 17.527697], [3.079161, 10.757608, 19.772942], [-0.037013, 2.802218, 17.488448], [5.881267, 9.562435, 19.722662], [4.195525, 9.285791, 17.531128], [1.265464, 5.938101, 15.155305], [6.893414, 8.262996, 12.873925], [3.985845, 4.86589, 15.169657], [2.287081, 4.6115, 12.84018], [8.164632, 11.367869, 15.163813], [6.474252, 11.151574, 12.873055], [3.552924, 7.764739, 15.220259], [1.869096, 7.5241, 12.861021], [6.26643, 6.672645, 15.171027], [4.593568, 6.42934, 12.863353], [1.666056, 3.027445, 15.155132], [-0.026319, 2.805487, 12.872279], [5.848303, 9.591159, 15.188482], [4.167234, 9.331688, 12.86726], [1.206463, 5.98521, 10.504339], [6.878349, 8.334054, 8.23576], [3.99148, 4.869846, 10.495979], [2.269553, 4.62729, 8.319009], [8.138012, 11.403232, 10.522131], [5.011365, 3.452344, 8.224211], [3.542966, 7.748204, 10.539406], [1.900607, 7.585387, 8.249581], [6.271362, 6.711057, 10.539541], [4.630188, 6.424629, 8.214227], [1.622868, 3.013963, 10.497066], [7.207668, 5.386752, 8.252294], [5.805823, 9.593611, 10.531945], [4.087094, 9.30673, 8.220505]]}, "relaxed_by_dft_angstrom": {"symbols": ["Ti", "Ti", "Ti", "Ti", "Ti", "Ti", "Ti", "Ti", "Ti", "Ti", "Ti", "Ti", "Ti", "Ti", "Ti", "Ti", "Ti", "Ti", "Ti", "Ti", "Ti", "Ti", "Ti", "Ti", "Ti", "Ti", "Ti", "Ti", "Ti", "Ti", "Ti", "Ti", "Ti", "Ti", "Ti", "Ti", "Ti", "Ti", "Ti", "Ti", "Ti", "Ti", "Ti", "Ti", "Ti", "Ti", "Ti", "Ti", "Pt", "Ti", "Ti", "Ti", "Ti", "Ti", "Ti", "Ti", "Ti", "Ti", "Ti", "Ti", "Ti", "Ti", "Ti", "Ti", "Ti", "Ti", "Ti", "Ti", "Ti", "Ti", "Ti", "Ti", "Ti", "Ti", "Ti", "Ti", "Ti", "Ti", "Ti", "Ti", "Ti", "Ti", "Ti", "Ti"], "cell": [[7.33775, 2.541871, 0.0], [1.46755, 7.625613, 0.0], [-0.807153, 4.109358, 27.962689]], "positions": [[0.073924, 4.519497, 22.066212], [5.862776, 6.25738, 24.444314], [1.529515, 7.093838, 22.17789], [0.097089, 6.160748, 24.472341], [2.94843, 9.557294, 22.220428], [1.441084, 8.733804, 24.476441], [2.91118, 4.438617, 22.354539], [2.890112, 11.244687, 24.500865], [4.438935, 7.062804, 22.02019], [2.98193, 6.268007, 24.43579], [6.021173, 9.614343, 22.318806], [4.405541, 8.728579, 24.41659], [7.273137, 12.246054, 22.231029], [5.896858, 11.289966, 24.527424], [-0.017214, 4.503262, 26.816822], [8.109909, 9.722306, 1.162009], [1.459882, 7.061495, 26.83136], [0.785536, 2.093387, 1.162101], [2.933716, 9.576514, 26.837365], [2.251933, 4.644369, 1.1872], [4.375127, 12.147316, 26.83295], [3.71358, 7.183707, 1.161808], [4.39856, 7.050972, 26.806451], [3.720044, 2.101547, 1.153351], [5.87059, 9.576315, 26.810751], [5.196685, 4.648617, 1.155359], [7.348678, 12.153731, 26.828453], [6.652444, 7.178128, 1.148592], [2.212642, 8.011574, 3.496353], [8.030306, 9.717926, 5.811062], [2.243527, 2.909738, 3.530862], [0.801238, 2.043778, 5.811449], [3.731771, 5.513393, 3.533816], [2.229137, 4.642012, 5.713275], [5.173524, 8.030471, 3.513904], [3.65623, 7.265615, 5.789199], [5.165179, 2.978424, 3.49434], [5.248045, 9.719362, 5.78608], [6.667194, 5.486916, 3.500037], [5.193807, 4.70677, 5.807822], [8.068352, 8.044863, 3.52997], [6.581392, 7.117578, 5.793267], [1.113749, 5.905983, 19.709288], [6.822625, 8.349452, 17.440499], [3.795486, 4.89781, 19.893863], [2.187923, 4.572318, 17.482067], [0.711518, 8.951091, 19.828208], [6.375518, 11.258807, 17.57548], [3.281012, 7.919252, 19.844072], [1.763281, 7.622083, 17.495978], [6.136482, 6.756172, 19.651117], [4.321913, 6.47205, 17.573391], [2.942047, 10.739469, 19.773419], [-0.135297, 2.833086, 17.474648], [5.785317, 9.595979, 19.745342], [4.134677, 9.315008, 17.506355], [1.185536, 5.980443, 15.165811], [6.820562, 8.291257, 12.883637], [3.880234, 4.908964, 15.182779], [2.214928, 4.648432, 12.84256], [8.05054, 11.414001, 15.16259], [6.398343, 11.194293, 12.855346], [3.455624, 7.819181, 15.22849], [1.793684, 7.561373, 12.865135], [6.133915, 6.723976, 15.209399], [4.518648, 6.472396, 12.87698], [1.559891, 3.071564, 15.162782], [-0.110204, 2.854039, 12.879926], [5.752234, 9.670422, 15.164964], [4.083078, 9.369356, 12.859686], [1.149005, 6.013105, 10.504331], [6.83197, 8.347055, 8.224726], [3.933861, 4.893693, 10.499999], [2.221899, 4.648456, 8.318296], [8.0955, 11.429805, 10.519328], [4.968842, 3.475447, 8.242568], [3.489206, 7.767295, 10.536923], [1.863958, 7.610364, 8.244341], [6.218688, 6.731762, 10.54109], [4.592266, 6.432164, 8.224754], [1.571403, 3.043423, 10.499688], [7.172107, 5.397217, 8.242448], [5.757133, 9.610252, 10.53416], [4.050283, 9.330583, 8.219612]]}}, {"cell": "Σ7(0001) twist boundary with one Pt", "site": "in place of one Ti, 0.2 Å from site 2, with like sites only 2.93 Å apart, 12 neighbours at 2.58–3.08 Å and the next at 3.87", "energy_from_the_grain_eV": -0.356, "k_mesh": [5, 5, 1], "energy_eV": -220398.88549515558, "stress_GPa": [[0.729, 0.0848, 0.1013], [0.0848, 0.9749, 0.231], [0.1013, 0.231, 0.3463]], "total_site_moment_bohr_magnetons": 0.0, "start_made_by": "relaxation in the learned potential PET-MAD", "start_angstrom": {"symbols": ["Ti", "Ti", "Ti", "Ti", "Ti", "Ti", "Ti", "Ti", "Ti", "Ti", "Ti", "Ti", "Ti", "Ti", "Ti", "Ti", "Ti", "Ti", "Ti", "Ti", "Ti", "Ti", "Ti", "Ti", "Ti", "Ti", "Ti", "Ti", "Ti", "Ti", "Ti", "Ti", "Ti", "Ti", "Ti", "Ti", "Ti", "Ti", "Ti", "Ti", "Ti", "Ti", "Ti", "Ti", "Ti", "Ti", "Ti", "Ti", "Ti", "Ti", "Ti", "Ti", "Ti", "Ti", "Ti", "Ti", "Ti", "Ti", "Ti", "Ti", "Ti", "Ti", "Ti", "Ti", "Ti", "Ti", "Ti", "Ti", "Ti", "Ti", "Ti", "Ti", "Ti", "Ti", "Ti", "Pt", "Ti", "Ti", "Ti", "Ti", "Ti", "Ti", "Ti", "Ti"], "cell": [[7.33775, 2.541871, 0.0], [1.46755, 7.625613, 0.0], [-0.807153, 4.109358, 27.962689]], "positions": [[-0.019115, 4.530611, 22.208396], [5.787808, 6.230777, 24.508996], [1.415084, 7.133306, 22.239866], [-0.069322, 6.19706, 24.479072], [2.804664, 9.54718, 22.185179], [1.342334, 8.765383, 24.519953], [2.763821, 4.527, 22.209967], [2.844732, 11.263816, 24.510058], [4.347612, 6.971311, 22.198346], [2.832311, 6.207048, 24.500204], [5.768474, 9.600147, 22.295853], [4.264214, 8.723847, 24.47201], [7.203164, 12.199206, 22.208478], [5.764648, 11.329153, 24.481048], [-0.096446, 4.504122, 26.837286], [8.015784, 9.704508, 1.177825], [1.358947, 7.05299, 26.854208], [0.687096, 2.081507, 1.179687], [2.825926, 9.581126, 26.849438], [2.172744, 4.63715, 1.205387], [4.299332, 12.132344, 26.849544], [3.63162, 7.166692, 1.182388], [4.296242, 7.049377, 26.837817], [3.636048, 2.084417, 1.175321], [5.758839, 9.583261, 26.820459], [5.109714, 4.632733, 1.199274], [7.23114, 12.132105, 26.851261], [6.569331, 7.144062, 1.182832], [2.152382, 7.968257, 3.492035], [8.010366, 9.710483, 5.771426], [2.162668, 2.872481, 3.525696], [0.811018, 2.003921, 5.801688], [3.682556, 5.472065, 3.569193], [2.062133, 4.621154, 5.670241], [5.091762, 8.016822, 3.525879], [3.605297, 7.179538, 5.789104], [5.091507, 2.964115, 3.550335], [5.210913, 9.673366, 5.781415], [6.569411, 5.434199, 3.553995], [5.078931, 4.605847, 6.021847], [7.976445, 8.017094, 3.53117], [6.475296, 7.078836, 5.837682], [1.23344, 5.926208, 19.791696], [6.909539, 8.269131, 17.512327], [3.997788, 4.94993, 19.790577], [2.299642, 4.675839, 17.468284], [0.888241, 8.881164, 19.788141], [6.483689, 11.250225, 17.506929], [3.465673, 7.856613, 19.765825], [1.830274, 7.557755, 17.477553], [6.187707, 6.660536, 19.759805], [4.564691, 6.516171, 17.469765], [3.100163, 10.788901, 19.749343], [-0.032924, 2.854488, 17.484183], [5.843541, 9.630217, 19.686881], [4.129506, 9.396307, 17.50146], [1.238878, 6.005624, 15.133253], [6.893895, 8.35112, 12.839279], [3.958234, 4.928198, 15.136957], [2.291302, 4.689641, 12.812669], [8.147531, 11.464582, 15.142008], [6.471616, 11.223341, 12.801189], [3.529497, 7.837738, 15.142794], [1.867602, 7.611166, 12.839169], [6.260255, 6.748194, 15.144278], [4.58125, 6.491089, 12.835342], [1.655176, 3.115175, 15.129638], [-0.022882, 2.873815, 12.847765], [5.852158, 9.647561, 15.167015], [4.195615, 9.398137, 12.842327], [1.28143, 6.001793, 10.483378], [6.993787, 8.322759, 8.204542], [4.034386, 4.917603, 10.462655], [2.395533, 4.587306, 8.241235], [8.13269, 11.487425, 10.51235], [5.080681, 3.392699, 8.277042], [3.554145, 7.835939, 10.518645], [1.911205, 7.562881, 8.247096], [6.293185, 6.816358, 10.545421], [4.686304, 6.548614, 8.22948], [1.611874, 3.077751, 10.488778], [7.230898, 5.422433, 8.225884], [5.838602, 9.696659, 10.478003], [4.069673, 9.345116, 8.232107]]}, "relaxed_by_dft_angstrom": {"symbols": ["Ti", "Ti", "Ti", "Ti", "Ti", "Ti", "Ti", "Ti", "Ti", "Ti", "Ti", "Ti", "Ti", "Ti", "Ti", "Ti", "Ti", "Ti", "Ti", "Ti", "Ti", "Ti", "Ti", "Ti", "Ti", "Ti", "Ti", "Ti", "Ti", "Ti", "Ti", "Ti", "Ti", "Ti", "Ti", "Ti", "Ti", "Ti", "Ti", "Ti", "Ti", "Ti", "Ti", "Ti", "Ti", "Ti", "Ti", "Ti", "Ti", "Ti", "Ti", "Ti", "Ti", "Ti", "Ti", "Ti", "Ti", "Ti", "Ti", "Ti", "Ti", "Ti", "Ti", "Ti", "Ti", "Ti", "Ti", "Ti", "Ti", "Ti", "Ti", "Ti", "Ti", "Ti", "Ti", "Pt", "Ti", "Ti", "Ti", "Ti", "Ti", "Ti", "Ti", "Ti"], "cell": [[7.33775, 2.541871, 0.0], [1.46755, 7.625613, 0.0], [-0.807153, 4.109358, 27.962689]], "positions": [[0.000419, 4.553978, 22.204566], [5.823316, 6.263462, 24.513926], [1.442556, 7.148717, 22.224579], [-0.038879, 6.233632, 24.479496], [2.833074, 9.561291, 22.19554], [1.371463, 8.797447, 24.514076], [2.776369, 4.551433, 22.207212], [2.876369, 11.300292, 24.508702], [4.369107, 7.003428, 22.227823], [2.863376, 6.238778, 24.496347], [5.797384, 9.629718, 22.296034], [4.299348, 8.762706, 24.474729], [7.2328, 12.225015, 22.19551], [5.795786, 11.36884, 24.478346], [-0.052978, 4.565794, 26.844862], [8.079813, 9.795944, 1.182767], [1.402366, 7.114279, 26.856526], [0.741928, 2.162477, 1.175662], [2.862325, 9.6439, 26.852236], [2.221644, 4.721842, 1.203542], [4.337459, 12.1879, 26.853511], [3.683948, 7.249644, 1.200957], [4.339603, 7.108146, 26.84728], [3.691896, 2.159314, 1.174615], [5.799871, 9.645874, 26.824992], [5.145948, 4.714052, 1.186124], [7.268736, 12.193173, 26.852584], [6.613679, 7.23751, 1.186722], [2.221787, 8.07864, 3.535089], [8.023009, 9.820018, 5.801842], [2.241325, 3.02714, 3.519893], [0.871916, 2.165575, 5.763335], [3.717878, 5.607031, 3.577734], [2.154728, 4.781435, 5.7259], [5.137952, 8.108987, 3.562482], [3.652258, 7.355054, 5.898035], [5.165011, 3.05835, 3.536798], [5.221177, 9.821496, 5.798963], [6.642148, 5.562124, 3.520669], [5.184456, 4.74687, 5.887566], [8.039856, 8.118411, 3.544924], [6.55014, 7.191493, 5.841356], [1.219091, 5.882977, 19.796375], [6.893265, 8.210513, 17.50856], [3.997057, 4.894845, 19.777783], [2.28593, 4.615014, 17.467352], [0.868074, 8.834315, 19.768531], [6.467875, 11.181372, 17.503168], [3.452705, 7.800064, 19.783775], [1.819007, 7.495547, 17.475567], [6.18052, 6.613646, 19.770715], [4.551823, 6.453818, 17.474661], [3.081738, 10.754696, 19.753433], [-0.051011, 2.797335, 17.48701], [5.827194, 9.576153, 19.690473], [4.10911, 9.334639, 17.508508], [1.212339, 5.928456, 15.133482], [6.84061, 8.230088, 12.849586], [3.934102, 4.839732, 15.131462], [2.251725, 4.578486, 12.819916], [8.120549, 11.379303, 15.135433], [6.44222, 11.123604, 12.786214], [3.503471, 7.748824, 15.146475], [1.822115, 7.535918, 12.826539], [6.225613, 6.660421, 15.137866], [4.533632, 6.379134, 12.818229], [1.619384, 3.031534, 15.133614], [-0.073693, 2.769994, 12.832605], [5.823437, 9.569701, 15.1711], [4.160429, 9.309315, 12.851655], [1.207558, 5.907676, 10.54247], [6.896541, 8.365705, 8.227194], [3.940583, 4.765426, 10.451767], [2.174933, 4.539018, 8.299155], [8.029384, 11.382888, 10.448351], [4.911023, 3.432788, 8.088365], [3.522899, 7.714758, 10.536658], [1.878098, 7.472235, 8.289779], [6.257202, 6.689954, 10.513154], [4.62066, 6.397434, 8.241887], [1.531232, 2.928816, 10.509828], [7.150986, 5.35724, 8.159581], [5.799917, 9.572068, 10.516215], [4.021226, 9.307954, 8.21658]]}}, {"cell": "Σ7(0001) twist boundary with one Pt", "site": "in place of one Ti, 0.8 Å from site 1, with like sites only 2.60 Å apart, 12 neighbours at 2.54–3.33 Å and the next at 3.68", "energy_from_the_grain_eV": -0.199, "k_mesh": [5, 5, 1], "energy_eV": -220398.7311880797, "stress_GPa": [[0.6511, 0.2175, -0.1433], [0.2175, 0.8258, -0.8319], [-0.1433, -0.8319, 0.1985]], "total_site_moment_bohr_magnetons": 0.0, "start_made_by": "relaxation in the learned potential PET-MAD", "start_angstrom": {"symbols": ["Ti", "Ti", "Ti", "Ti", "Ti", "Ti", "Ti", "Ti", "Ti", "Ti", "Ti", "Ti", "Ti", "Ti", "Ti", "Ti", "Ti", "Ti", "Ti", "Ti", "Ti", "Ti", "Ti", "Ti", "Ti", "Ti", "Ti", "Ti", "Ti", "Ti", "Ti", "Ti", "Ti", "Ti", "Ti", "Ti", "Ti", "Ti", "Ti", "Ti", "Ti", "Ti", "Ti", "Ti", "Ti", "Ti", "Ti", "Ti", "Ti", "Ti", "Ti", "Ti", "Ti", "Ti", "Ti", "Ti", "Ti", "Ti", "Ti", "Ti", "Ti", "Ti", "Ti", "Ti", "Ti", "Ti", "Ti", "Ti", "Ti", "Ti", "Ti", "Ti", "Ti", "Pt", "Ti", "Ti", "Ti", "Ti", "Ti", "Ti", "Ti", "Ti", "Ti", "Ti"], "cell": [[7.33775, 2.541871, 0.0], [1.46755, 7.625613, 0.0], [-0.807153, 4.109358, 27.962689]], "positions": [[-0.006924, 4.37355, 22.184368], [5.7851, 6.073344, 24.495888], [1.445747, 7.017326, 22.23538], [-0.048961, 6.022772, 24.465812], [2.824339, 9.452786, 22.186491], [1.346089, 8.602348, 24.514887], [2.813423, 4.380976, 22.271264], [2.840486, 11.102317, 24.527422], [4.352139, 6.870493, 22.162413], [2.842772, 6.053383, 24.499483], [5.789642, 9.442555, 22.295274], [4.271335, 8.566656, 24.47842], [7.177699, 12.06616, 22.233336], [5.776501, 11.148255, 24.494623], [-0.099471, 4.303851, 26.834303], [8.026972, 9.452161, 1.177261], [1.354316, 6.850646, 26.84705], [0.686986, 1.837067, 1.177518], [2.824773, 9.369475, 26.852649], [2.154623, 4.375238, 1.233067], [4.294621, 11.927021, 26.855882], [3.62414, 6.905334, 1.181191], [4.298418, 6.841923, 26.837213], [3.607853, 1.839263, 1.166989], [5.759205, 9.379245, 26.821777], [5.095908, 4.38858, 1.178013], [7.237409, 11.936472, 26.851881], [6.572564, 6.927775, 1.175668], [2.140305, 7.746411, 3.490835], [8.067639, 9.395119, 5.777954], [2.159094, 2.629467, 3.564304], [0.682663, 1.811818, 5.835186], [3.587077, 5.164594, 3.588116], [2.088275, 4.206991, 6.032206], [5.061595, 7.702904, 3.502154], [3.539805, 6.840397, 5.729473], [5.104235, 2.608463, 3.499095], [5.179262, 9.300405, 5.755671], [6.550269, 5.18794, 3.506836], [5.100131, 4.241794, 5.703274], [8.021131, 7.722459, 3.579671], [6.44448, 6.851186, 5.806552], [1.200584, 6.009662, 19.748348], [6.88955, 8.416206, 17.503668], [3.955526, 5.047961, 19.81418], [2.286184, 4.795912, 17.479527], [0.90058, 8.976377, 19.793183], [6.483956, 11.394987, 17.516668], [3.480487, 7.940996, 19.756801], [1.824711, 7.689159, 17.480365], [6.169475, 6.787402, 19.710275], [4.549, 6.639231, 17.456553], [3.073244, 10.858247, 19.798547], [-0.032332, 2.986825, 17.487266], [5.827549, 9.762797, 19.692291], [4.127419, 9.531293, 17.498932], [1.241007, 6.17861, 15.141071], [6.906568, 8.546048, 12.856457], [3.952962, 5.103801, 15.143893], [2.292934, 4.915574, 12.778632], [8.14994, 11.637516, 15.139302], [6.487832, 11.459172, 12.848259], [3.532679, 8.018901, 15.137612], [1.86217, 7.802892, 12.837311], [6.257478, 6.9098, 15.141108], [4.588165, 6.724718, 12.835863], [1.653569, 3.291669, 15.133778], [0.001959, 3.087702, 12.841243], [5.848999, 9.8268, 15.163376], [4.178455, 9.634816, 12.837019], [1.218625, 6.26541, 10.494562], [6.898247, 8.587807, 8.196386], [3.997602, 5.175878, 10.490341], [2.458237, 5.375241, 8.2925], [8.18478, 11.729236, 10.4967], [5.064646, 3.911638, 8.303219], [3.557679, 8.149272, 10.498706], [1.90409, 7.989661, 8.221554], [6.24985, 6.998009, 10.541747], [4.688381, 6.961175, 8.207326], [1.709849, 3.426373, 10.474046], [7.391082, 5.780967, 8.252127], [5.888755, 9.885717, 10.505606], [4.186747, 9.816196, 8.201786]]}, "relaxed_by_dft_angstrom": {"symbols": ["Ti", "Ti", "Ti", "Ti", "Ti", "Ti", "Ti", "Ti", "Ti", "Ti", "Ti", "Ti", "Ti", "Ti", "Ti", "Ti", "Ti", "Ti", "Ti", "Ti", "Ti", "Ti", "Ti", "Ti", "Ti", "Ti", "Ti", "Ti", "Ti", "Ti", "Ti", "Ti", "Ti", "Ti", "Ti", "Ti", "Ti", "Ti", "Ti", "Ti", "Ti", "Ti", "Ti", "Ti", "Ti", "Ti", "Ti", "Ti", "Ti", "Ti", "Ti", "Ti", "Ti", "Ti", "Ti", "Ti", "Ti", "Ti", "Ti", "Ti", "Ti", "Ti", "Ti", "Ti", "Ti", "Ti", "Ti", "Ti", "Ti", "Ti", "Ti", "Ti", "Ti", "Pt", "Ti", "Ti", "Ti", "Ti", "Ti", "Ti", "Ti", "Ti", "Ti", "Ti"], "cell": [[7.33775, 2.541871, 0.0], [1.46755, 7.625613, 0.0], [-0.807153, 4.109358, 27.962689]], "positions": [[-0.033845, 4.339753, 22.200208], [5.768401, 6.043475, 24.492014], [1.41892, 6.95749, 22.262041], [-0.070449, 6.001587, 24.470513], [2.805408, 9.415332, 22.181491], [1.347562, 8.580031, 24.513194], [2.809115, 4.350444, 22.263184], [2.829247, 11.082225, 24.523636], [4.339164, 6.843211, 22.167066], [2.850555, 6.038066, 24.499454], [5.769293, 9.413546, 22.290526], [4.275122, 8.549568, 24.479736], [7.168389, 12.01068, 22.235572], [5.769878, 11.114154, 24.499983], [-0.103014, 4.287506, 26.838938], [8.031237, 9.448465, 1.180821], [1.351922, 6.836847, 26.848994], [0.694166, 1.841754, 1.18666], [2.828571, 9.360713, 26.856207], [2.16084, 4.374293, 1.21682], [4.291493, 11.916481, 26.8469], [3.621702, 6.902065, 1.180228], [4.293562, 6.834836, 26.844971], [3.609267, 1.832839, 1.177527], [5.753738, 9.365147, 26.842045], [5.090294, 4.378668, 1.190281], [7.232722, 11.922946, 26.854901], [6.570213, 6.925233, 1.182792], [2.138732, 7.748208, 3.488664], [8.044158, 9.361545, 5.789284], [2.169086, 2.655624, 3.554082], [0.703396, 1.783224, 5.837188], [3.56622, 5.16136, 3.601804], [2.082254, 4.216151, 6.042918], [5.064708, 7.717538, 3.505009], [3.538466, 6.854786, 5.7708], [5.105244, 2.576662, 3.508912], [5.15449, 9.33248, 5.805159], [6.562326, 5.182568, 3.516273], [5.106969, 4.253897, 5.711634], [8.05181, 7.698014, 3.575197], [6.46492, 6.839065, 5.794698], [1.224292, 6.075361, 19.750187], [6.896651, 8.440653, 17.508205], [3.97833, 5.074338, 19.822957], [2.297063, 4.818952, 17.488904], [0.899583, 9.017196, 19.775442], [6.488216, 11.40212, 17.509254], [3.502357, 7.980629, 19.74168], [1.84441, 7.716682, 17.479632], [6.200452, 6.828678, 19.717353], [4.564697, 6.653534, 17.45294], [3.088836, 10.892652, 19.79684], [-0.015827, 3.003676, 17.489209], [5.836308, 9.798487, 19.695466], [4.143563, 9.55791, 17.491841], [1.246602, 6.188493, 15.15101], [6.906216, 8.53599, 12.852044], [3.955886, 5.110893, 15.148901], [2.280602, 4.912082, 12.780498], [8.153787, 11.640977, 15.142555], [6.500827, 11.448926, 12.842233], [3.538672, 8.030143, 15.122142], [1.866078, 7.802568, 12.827092], [6.262962, 6.914668, 15.140482], [4.588478, 6.728266, 12.829275], [1.66031, 3.301798, 15.134206], [0.006581, 3.082598, 12.834693], [5.850547, 9.834845, 15.149219], [4.178594, 9.65176, 12.817347], [1.230911, 6.264619, 10.515607], [6.892133, 8.611427, 8.188948], [3.96796, 5.149616, 10.528861], [2.467098, 5.417578, 8.241929], [8.20557, 11.739152, 10.486267], [5.058707, 3.885939, 8.283263], [3.544368, 8.130355, 10.480081], [1.914693, 8.021424, 8.163087], [6.254044, 6.975781, 10.556226], [4.683967, 6.962814, 8.206389], [1.675699, 3.464828, 10.463789], [7.356844, 5.812836, 8.198948], [5.884691, 9.870788, 10.505539], [4.154882, 9.844063, 8.216116]]}}], "run_times": ["r²SCAN lattice constants in the DFT code (2 atoms): 86 s on 16 vCPUs (Intel Xeon).", "r²SCAN equation of state in the DFT code (2 atoms): 23 s on 16 vCPUs (Intel Xeon).", "vibrations with the learned potential PET-MAD (96 atoms): 45 s on 16 vCPUs (AMD EPYC).", "search for sites, and vibrations, with the learned potential PET-MAD, 4 runs (84 to 112 atoms): 116 to 323 s each on 16 vCPUs (Intel Xeon).", "r²SCAN relaxation, 15 runs (84 to 113 atoms): 31 to 1,797 s each on 16 vCPUs (AMD EPYC, Intel Xeon).", "search for the boundary's structure with the learned potential PET-MAD, 3 runs (84 to 112 atoms): 113 to 236 s each on 16 vCPUs (AMD EPYC, Intel Xeon)."]}